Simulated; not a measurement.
{"material": "La in Mo at 900 K", "family": "solutes at the grain boundaries of liners, plugs and other chip metals", "design": {"metal": "Mo", "solute": "La", "kelvin": 900}, "subject": "A solute's segregation to high-angle grain boundaries of a metal", "method": "The DFT code: r²SCAN with PAW at 420 eV and Gaussian smearing of 0.2 eV, extrapolated to none, with spin where the host is Co, and a starting spin on solutes that may keep one. One solute lies in a crystal of 96 to 128 atoms, or at one of three high-angle boundaries in a periodic bicrystal of 80 to 112. The learned potential PET-OMat (or PET-MAD, for Ti, and for O and F in Co, Mo and W) picks up to four sites at each, and DFT relaxes them. The boundaries' widths, the harmonic vibrations and the thermal expansion come from such a potential. White and Coghlan's isotherm combines the sites. Each energy is corrected, from DFT's stress, for the strain that the cell would release if the grain could swell or the boundary widen. The boundary's stiffness is the potential's.", "check_against_measurements": {"summary": "No usable free energy of one solute was found measured in any of these metals, so the checks are on others. On fourteen pairs in Cu, Ni, Al, Pt and Nb, the change between two solutes was 0.28 eV off, against 0.46 for predicting no change, and on ten in Fe it was 0.55 against 0.35, mostly since P and S were 1.1 and 0.7 eV too strong, with nearly every large change in the right direction. The measured values were about 0.6 of ours, so the error grows with the strength. Four pairs in hcp metals were checked, which is too few for a verdict. Ca and Y in Mg (−0.37 and −0.25 eV) were near the −0.32 and −0.27 that we derived from single boundaries' profiles (Mouhib 2024, whose own value from the peak is about −0.16, and Robson 2016). Co and Cr in Zr were too strong by 1.2 and 0.5 eV, against tracer diffusion's −0.07 and 0 (Corvalán Moya 2007), and the cause is unchecked. In an as-grown Ru film, which needn't be at equilibrium, one impurity that segregates in our calculation wasn't enriched at the boundaries (Wang and co-workers). Nothing checks the deepest site or the added volume, and the clean boundaries' energies, which the reports print, failed a check against hot metals, by threefold in W and Mo.", "properties": {"free energy of segregation to the boundaries": {"bar": "unchecked", "least_change_taken_as_resolved": "0.7 eV"}}, "failed": {"a clean boundary's energy": "an error in a change of 0.60 in the logarithm, against a bar of 0.30 and 0.50 for predicting no change"}}, "limits": "Three ordered boundaries stand for a polycrystal's. The sites fill independently, so solutes neither attract nor repel one another, beyond their own images 5 to 10 Å away. Whether the solute would dissolve or precipitate isn't tested. A site is set aside if the boundary rebuilds around it and stays so without the solute. In the small cell one grain can slide about 1 Å towards a solute. Such sites are kept, and their number is rough. A solute with no preference comes out near −0.05 eV, since the sites that are counted can make several monolayers. The boundaries in Ti, hcp Co and Au include twins or other boundaries of low energy, since some that are more general rebuild in the potential. r²SCAN in the DFT code gives hcp Co a fault of −75 mJ/m², against a measured 27 (Korner 1983), and magnetises Pd, which is held nonmagnetic here. The causes are unchecked. A solute with spin starts from one state in each cell, and no lower one is sought. In test cells of non-magnetic metals, of which only Cu's had a grain boundary, other starts lowered none by more than 0.13 eV, except Co in Au (0.7 eV). At the twist boundaries of Ti and hcp Co, the k-mesh lacks some of the cell's symmetry along its long axis, which the DFT code may warn of. The effect wasn't measured.", "values": [{"property": "volume that one dissolved atom adds", "value": 8.86, "unit": "Å³"}, {"property": "free energy of segregation to the boundaries", "value": -2.092, "unit": "eV"}, {"property": "segregation energy at the deepest site that was calculated", "value": -2.515, "unit": "eV"}], "free_energy_of_segregation_eV_by_kelvin": {"400": -2.163, "500": -2.148, "600": -2.131, "700": -2.115, "800": -2.102, "900": -2.092}, "report": "Mo is bcc here, with a = 3.151 Å and a bulk modulus of 271 GPa.\nIn the grain, La (in place of one Mo, 14 neighbours at 2.79–3.23 Å and the next at 4.47) changes the volume by +8.86 Å³, or +57% of one Mo atom's. The learned potential PET-OMat relaxed that cell, and r²SCAN's forces on it were too small to ask for a further step.\nThe energy to move one La from the grain to each site, without vibrations, so that a negative one attracts it. The learned potential PET-OMat picked and first relaxed these sites, and r²SCAN in the DFT code relaxed them further wherever its forces asked for that. A site's number names a place in that clean boundary, and is the same for every solute in this metal. Its count can take in other sites that are nearly alike.\n  Σ3(111) tilt, clean 2.05 J/m² at 0 K:\n    -2.08 eV, counted as 11.6 sites/nm² (in place of one Mo, 0.6 Å from site 2, 17 neighbours at 2.73–3.69 Å and the next at 4.49)\n    -1.84 eV, counted as 5.8 sites/nm² (in place of one Mo, 0.0 Å from site 3, 14 neighbours at 2.89–3.38 Å and the next at 4.45)\n  Σ5(310) tilt, clean 1.83 J/m² at 0 K:\n    -1.71 eV, counted as 6.4 sites/nm² (in place of one Mo, 0.2 Å from site 1, 14 neighbours at 2.72–3.42 Å and the next at 4.04)\n    -1.25 eV, counted as 12.7 sites/nm² (in place of one Mo, 0.3 Å from site 2, with like sites only 2.54 Å apart, 13 neighbours at 2.50–3.40 Å and the next at 3.66)\n  Σ5(210) tilt, clean 2.24 J/m² at 0 K:\n    -2.51 eV, counted as 4.5 sites/nm² (in place of one Mo, 0.2 Å from site 3, 8 neighbours at 2.54–3.14 Å and the next at 3.34)\n    -2.51 eV, counted as 4.5 sites/nm² (in place of one Mo, 0.3 Å from site 2, 16 neighbours at 2.92–3.63 Å and the next at 4.60)\n    -2.30 eV, counted as 4.5 sites/nm² (in place of one Mo, 0.3 Å from site 4, 12 neighbours at 2.52–3.48 Å and the next at 3.65)\n    Sites set aside, since the metal stayed rebuilt in the potential once the solute was gone: 1.\nTo the three boundaries together, at 900 K and a quarter of a monolayer, the free energy of segregation is -2.09 eV. It would be -2.24 without the vibrations and thermal expansion, which are the learned potential's, on the structures that it relaxed.", "cells": [{"cell": "clean grain", "k_mesh": [6, 6, 6], "energy_eV": -635852.1504372944, "stress_GPa": [[0.0661, 0.0, -0.0], [0.0, 0.0661, 0.0], [-0.0, 0.0, 0.0661]], "total_site_moment_bohr_magnetons": 0.0, "start_made_by": "the ideal lattice", "start_angstrom": {"symbols": ["Mo", "Mo", "Mo", "Mo", "Mo", "Mo", "Mo", "Mo", "Mo", "Mo", "Mo", "Mo", "Mo", "Mo", "Mo", "Mo", "Mo", "Mo", "Mo", "Mo", "Mo", "Mo", "Mo", "Mo", "Mo", "Mo", "Mo", "Mo", "Mo", "Mo", "Mo", "Mo", "Mo", "Mo", "Mo", "Mo", "Mo", "Mo", "Mo", "Mo", "Mo", "Mo", "Mo", "Mo", "Mo", "Mo", "Mo", "Mo", "Mo", "Mo", "Mo", "Mo", "Mo", "Mo", "Mo", "Mo", "Mo", "Mo", "Mo", "Mo", "Mo", "Mo", "Mo", "Mo", "Mo", "Mo", "Mo", "Mo", "Mo", "Mo", "Mo", "Mo", "Mo", "Mo", "Mo", "Mo", "Mo", "Mo", "Mo", "Mo", "Mo", "Mo", "Mo", "Mo", "Mo", "Mo", "Mo", "Mo", "Mo", "Mo", "Mo", "Mo", "Mo", "Mo", "Mo", "Mo", "Mo", "Mo", "Mo", "Mo", "Mo", "Mo", "Mo", "Mo", "Mo", "Mo", "Mo", "Mo", "Mo", "Mo", "Mo", "Mo", "Mo", "Mo", "Mo", "Mo", "Mo", "Mo", "Mo", "Mo", "Mo", "Mo", "Mo", "Mo", "Mo", "Mo", "Mo", "Mo"], "cell": [[12.6044, 0.0, 0.0], [0.0, 12.6044, 0.0], [0.0, 0.0, 12.6044]], "positions": [[0.0, 0.0, 0.0], [1.57555, 1.57555, 1.57555], [0.0, 0.0, 3.1511], [1.57555, 1.57555, 4.72665], [0.0, 0.0, 6.3022], [1.57555, 1.57555, 7.87775], [0.0, 0.0, 9.4533], [1.57555, 1.57555, 11.02885], [0.0, 3.1511, 0.0], [1.57555, 4.72665, 1.57555], [0.0, 3.1511, 3.1511], [1.57555, 4.72665, 4.72665], [0.0, 3.1511, 6.3022], [1.57555, 4.72665, 7.87775], [0.0, 3.1511, 9.4533], [1.57555, 4.72665, 11.02885], [0.0, 6.3022, 0.0], [1.57555, 7.87775, 1.57555], [0.0, 6.3022, 3.1511], [1.57555, 7.87775, 4.72665], [0.0, 6.3022, 6.3022], [1.57555, 7.87775, 7.87775], [0.0, 6.3022, 9.4533], [1.57555, 7.87775, 11.02885], [0.0, 9.4533, 0.0], [1.57555, 11.02885, 1.57555], [0.0, 9.4533, 3.1511], [1.57555, 11.02885, 4.72665], [0.0, 9.4533, 6.3022], [1.57555, 11.02885, 7.87775], [0.0, 9.4533, 9.4533], [1.57555, 11.02885, 11.02885], [3.1511, 0.0, 0.0], [4.72665, 1.57555, 1.57555], [3.1511, 0.0, 3.1511], [4.72665, 1.57555, 4.72665], [3.1511, 0.0, 6.3022], [4.72665, 1.57555, 7.87775], [3.1511, 0.0, 9.4533], [4.72665, 1.57555, 11.02885], [3.1511, 3.1511, 0.0], [4.72665, 4.72665, 1.57555], [3.1511, 3.1511, 3.1511], [4.72665, 4.72665, 4.72665], [3.1511, 3.1511, 6.3022], [4.72665, 4.72665, 7.87775], [3.1511, 3.1511, 9.4533], [4.72665, 4.72665, 11.02885], [3.1511, 6.3022, 0.0], [4.72665, 7.87775, 1.57555], [3.1511, 6.3022, 3.1511], [4.72665, 7.87775, 4.72665], [3.1511, 6.3022, 6.3022], [4.72665, 7.87775, 7.87775], [3.1511, 6.3022, 9.4533], [4.72665, 7.87775, 11.02885], [3.1511, 9.4533, 0.0], [4.72665, 11.02885, 1.57555], [3.1511, 9.4533, 3.1511], [4.72665, 11.02885, 4.72665], [3.1511, 9.4533, 6.3022], [4.72665, 11.02885, 7.87775], [3.1511, 9.4533, 9.4533], [4.72665, 11.02885, 11.02885], [6.3022, 0.0, 0.0], [7.87775, 1.57555, 1.57555], [6.3022, 0.0, 3.1511], [7.87775, 1.57555, 4.72665], [6.3022, 0.0, 6.3022], [7.87775, 1.57555, 7.87775], [6.3022, 0.0, 9.4533], [7.87775, 1.57555, 11.02885], [6.3022, 3.1511, 0.0], [7.87775, 4.72665, 1.57555], [6.3022, 3.1511, 3.1511], [7.87775, 4.72665, 4.72665], [6.3022, 3.1511, 6.3022], [7.87775, 4.72665, 7.87775], [6.3022, 3.1511, 9.4533], [7.87775, 4.72665, 11.02885], [6.3022, 6.3022, 0.0], [7.87775, 7.87775, 1.57555], [6.3022, 6.3022, 3.1511], [7.87775, 7.87775, 4.72665], [6.3022, 6.3022, 6.3022], [7.87775, 7.87775, 7.87775], [6.3022, 6.3022, 9.4533], [7.87775, 7.87775, 11.02885], [6.3022, 9.4533, 0.0], [7.87775, 11.02885, 1.57555], [6.3022, 9.4533, 3.1511], [7.87775, 11.02885, 4.72665], [6.3022, 9.4533, 6.3022], [7.87775, 11.02885, 7.87775], [6.3022, 9.4533, 9.4533], [7.87775, 11.02885, 11.02885], [9.4533, 0.0, 0.0], [11.02885, 1.57555, 1.57555], [9.4533, 0.0, 3.1511], [11.02885, 1.57555, 4.72665], [9.4533, 0.0, 6.3022], [11.02885, 1.57555, 7.87775], [9.4533, 0.0, 9.4533], [11.02885, 1.57555, 11.02885], [9.4533, 3.1511, 0.0], [11.02885, 4.72665, 1.57555], [9.4533, 3.1511, 3.1511], [11.02885, 4.72665, 4.72665], [9.4533, 3.1511, 6.3022], [11.02885, 4.72665, 7.87775], [9.4533, 3.1511, 9.4533], [11.02885, 4.72665, 11.02885], [9.4533, 6.3022, 0.0], [11.02885, 7.87775, 1.57555], [9.4533, 6.3022, 3.1511], [11.02885, 7.87775, 4.72665], [9.4533, 6.3022, 6.3022], [11.02885, 7.87775, 7.87775], [9.4533, 6.3022, 9.4533], [11.02885, 7.87775, 11.02885], [9.4533, 9.4533, 0.0], [11.02885, 11.02885, 1.57555], [9.4533, 9.4533, 3.1511], [11.02885, 11.02885, 4.72665], [9.4533, 9.4533, 6.3022], [11.02885, 11.02885, 7.87775], [9.4533, 9.4533, 9.4533], [11.02885, 11.02885, 11.02885]]}, "relaxed_by_dft_angstrom": {"symbols": ["Mo", "Mo", "Mo", "Mo", "Mo", "Mo", "Mo", "Mo", "Mo", "Mo", "Mo", "Mo", "Mo", "Mo", "Mo", "Mo", "Mo", "Mo", "Mo", "Mo", "Mo", "Mo", "Mo", "Mo", "Mo", "Mo", "Mo", "Mo", "Mo", "Mo", "Mo", "Mo", "Mo", "Mo", "Mo", "Mo", "Mo", "Mo", "Mo", "Mo", "Mo", "Mo", "Mo", "Mo", "Mo", "Mo", "Mo", "Mo", "Mo", "Mo", "Mo", "Mo", "Mo", "Mo", "Mo", "Mo", "Mo", "Mo", "Mo", "Mo", "Mo", "Mo", "Mo", "Mo", "Mo", "Mo", "Mo", "Mo", "Mo", "Mo", "Mo", "Mo", "Mo", "Mo", "Mo", "Mo", "Mo", "Mo", "Mo", "Mo", "Mo", "Mo", "Mo", "Mo", "Mo", "Mo", "Mo", "Mo", "Mo", "Mo", "Mo", "Mo", "Mo", "Mo", "Mo", "Mo", "Mo", "Mo", "Mo", "Mo", "Mo", "Mo", "Mo", "Mo", "Mo", "Mo", "Mo", "Mo", "Mo", "Mo", "Mo", "Mo", "Mo", "Mo", "Mo", "Mo", "Mo", "Mo", "Mo", "Mo", "Mo", "Mo", "Mo", "Mo", "Mo", "Mo", "Mo", "Mo"], "cell": [[12.6044, 0.0, 0.0], [0.0, 12.6044, 0.0], [0.0, 0.0, 12.6044]], "positions": [[0.0, 0.0, 0.0], [1.57555, 1.57555, 1.57555], [0.0, 0.0, 3.1511], [1.57555, 1.57555, 4.72665], [0.0, 0.0, 6.3022], [1.57555, 1.57555, 7.87775], [0.0, 0.0, 9.4533], [1.57555, 1.57555, 11.02885], [0.0, 3.1511, 0.0], [1.57555, 4.72665, 1.57555], [0.0, 3.1511, 3.1511], [1.57555, 4.72665, 4.72665], [0.0, 3.1511, 6.3022], [1.57555, 4.72665, 7.87775], [0.0, 3.1511, 9.4533], [1.57555, 4.72665, 11.02885], [0.0, 6.3022, 0.0], [1.57555, 7.87775, 1.57555], [0.0, 6.3022, 3.1511], [1.57555, 7.87775, 4.72665], [0.0, 6.3022, 6.3022], [1.57555, 7.87775, 7.87775], [0.0, 6.3022, 9.4533], [1.57555, 7.87775, 11.02885], [0.0, 9.4533, 0.0], [1.57555, 11.02885, 1.57555], [0.0, 9.4533, 3.1511], [1.57555, 11.02885, 4.72665], [0.0, 9.4533, 6.3022], [1.57555, 11.02885, 7.87775], [0.0, 9.4533, 9.4533], [1.57555, 11.02885, 11.02885], [3.1511, 0.0, 0.0], [4.72665, 1.57555, 1.57555], [3.1511, 0.0, 3.1511], [4.72665, 1.57555, 4.72665], [3.1511, 0.0, 6.3022], [4.72665, 1.57555, 7.87775], [3.1511, 0.0, 9.4533], [4.72665, 1.57555, 11.02885], [3.1511, 3.1511, 0.0], [4.72665, 4.72665, 1.57555], [3.1511, 3.1511, 3.1511], [4.72665, 4.72665, 4.72665], [3.1511, 3.1511, 6.3022], [4.72665, 4.72665, 7.87775], [3.1511, 3.1511, 9.4533], [4.72665, 4.72665, 11.02885], [3.1511, 6.3022, 0.0], [4.72665, 7.87775, 1.57555], [3.1511, 6.3022, 3.1511], [4.72665, 7.87775, 4.72665], [3.1511, 6.3022, 6.3022], [4.72665, 7.87775, 7.87775], [3.1511, 6.3022, 9.4533], [4.72665, 7.87775, 11.02885], [3.1511, 9.4533, 0.0], [4.72665, 11.02885, 1.57555], [3.1511, 9.4533, 3.1511], [4.72665, 11.02885, 4.72665], [3.1511, 9.4533, 6.3022], [4.72665, 11.02885, 7.87775], [3.1511, 9.4533, 9.4533], [4.72665, 11.02885, 11.02885], [6.3022, 0.0, 0.0], [7.87775, 1.57555, 1.57555], [6.3022, 0.0, 3.1511], [7.87775, 1.57555, 4.72665], [6.3022, 0.0, 6.3022], [7.87775, 1.57555, 7.87775], [6.3022, 0.0, 9.4533], [7.87775, 1.57555, 11.02885], [6.3022, 3.1511, 0.0], [7.87775, 4.72665, 1.57555], [6.3022, 3.1511, 3.1511], [7.87775, 4.72665, 4.72665], [6.3022, 3.1511, 6.3022], [7.87775, 4.72665, 7.87775], [6.3022, 3.1511, 9.4533], [7.87775, 4.72665, 11.02885], [6.3022, 6.3022, 0.0], [7.87775, 7.87775, 1.57555], [6.3022, 6.3022, 3.1511], [7.87775, 7.87775, 4.72665], [6.3022, 6.3022, 6.3022], [7.87775, 7.87775, 7.87775], [6.3022, 6.3022, 9.4533], [7.87775, 7.87775, 11.02885], [6.3022, 9.4533, 0.0], [7.87775, 11.02885, 1.57555], [6.3022, 9.4533, 3.1511], [7.87775, 11.02885, 4.72665], [6.3022, 9.4533, 6.3022], [7.87775, 11.02885, 7.87775], [6.3022, 9.4533, 9.4533], [7.87775, 11.02885, 11.02885], [9.4533, 0.0, 0.0], [11.02885, 1.57555, 1.57555], [9.4533, 0.0, 3.1511], [11.02885, 1.57555, 4.72665], [9.4533, 0.0, 6.3022], [11.02885, 1.57555, 7.87775], [9.4533, 0.0, 9.4533], [11.02885, 1.57555, 11.02885], [9.4533, 3.1511, 0.0], [11.02885, 4.72665, 1.57555], [9.4533, 3.1511, 3.1511], [11.02885, 4.72665, 4.72665], [9.4533, 3.1511, 6.3022], [11.02885, 4.72665, 7.87775], [9.4533, 3.1511, 9.4533], [11.02885, 4.72665, 11.02885], [9.4533, 6.3022, 0.0], [11.02885, 7.87775, 1.57555], [9.4533, 6.3022, 3.1511], [11.02885, 7.87775, 4.72665], [9.4533, 6.3022, 6.3022], [11.02885, 7.87775, 7.87775], [9.4533, 6.3022, 9.4533], [11.02885, 7.87775, 11.02885], [9.4533, 9.4533, 0.0], [11.02885, 11.02885, 1.57555], [9.4533, 9.4533, 3.1511], [11.02885, 11.02885, 4.72665], [9.4533, 9.4533, 6.3022], [11.02885, 11.02885, 7.87775], [9.4533, 9.4533, 9.4533], [11.02885, 11.02885, 11.02885]]}}, {"cell": "grain with one La", "site": "in place of one Mo, 14 neighbours at 2.79–3.23 Å and the next at 4.47", "energy_from_the_grain_eV": 0.0, "k_mesh": [6, 6, 6], "energy_eV": -637146.057802241, "stress_GPa": [[-1.132, -0.0, -0.0], [-0.0, -1.132, -0.0], [-0.0, -0.0, -1.132]], "total_site_moment_bohr_magnetons": 0.0, "start_made_by": "relaxation in the learned potential PET-OMat", "start_angstrom": {"symbols": ["La", "Mo", "Mo", "Mo", "Mo", "Mo", "Mo", "Mo", "Mo", "Mo", "Mo", "Mo", "Mo", "Mo", "Mo", "Mo", "Mo", "Mo", "Mo", "Mo", "Mo", "Mo", "Mo", "Mo", "Mo", "Mo", "Mo", "Mo", "Mo", "Mo", "Mo", "Mo", "Mo", "Mo", "Mo", "Mo", "Mo", "Mo", "Mo", "Mo", "Mo", "Mo", "Mo", "Mo", "Mo", "Mo", "Mo", "Mo", "Mo", "Mo", "Mo", "Mo", "Mo", "Mo", "Mo", "Mo", "Mo", "Mo", "Mo", "Mo", "Mo", "Mo", "Mo", "Mo", "Mo", "Mo", "Mo", "Mo", "Mo", "Mo", "Mo", "Mo", "Mo", "Mo", "Mo", "Mo", "Mo", "Mo", "Mo", "Mo", "Mo", "Mo", "Mo", "Mo", "Mo", "Mo", "Mo", "Mo", "Mo", "Mo", "Mo", "Mo", "Mo", "Mo", "Mo", "Mo", "Mo", "Mo", "Mo", "Mo", "Mo", "Mo", "Mo", "Mo", "Mo", "Mo", "Mo", "Mo", "Mo", "Mo", "Mo", "Mo", "Mo", "Mo", "Mo", "Mo", "Mo", "Mo", "Mo", "Mo", "Mo", "Mo", "Mo", "Mo", "Mo", "Mo", "Mo", "Mo"], "cell": [[12.6044, 0.0, 0.0], [0.0, 12.6044, 0.0], [0.0, 0.0, 12.6044]], "positions": [[0.000457, 0.001355, 0.004553], [1.611368, 1.612266, 1.615464], [0.000457, 0.001355, 3.239233], [1.580856, 1.581754, 4.746066], [0.000457, 0.001355, 6.306753], [1.580856, 1.581754, 7.86744], [0.000457, 0.001355, 9.374272], [1.611368, 1.612266, 10.998042], [0.000457, 3.236036, 0.004553], [1.580856, 4.742869, 1.584951], [0.000457, 3.163395, 3.166592], [1.577749, 4.729482, 4.732679], [0.000457, 3.155914, 6.306753], [1.577749, 4.729482, 7.880826], [0.000457, 3.163395, 9.446913], [1.580856, 4.742869, 11.028554], [0.000457, 6.303555, 0.004553], [1.580856, 7.864242, 1.584951], [0.000457, 6.303555, 3.159111], [1.577749, 7.877629, 4.732679], [0.000457, 6.303555, 6.306753], [1.577749, 7.877629, 7.880826], [0.000457, 6.303555, 9.454394], [1.580856, 7.864242, 11.028554], [0.000457, 9.371075, 0.004553], [1.611368, 10.994844, 1.615464], [0.000457, 9.443716, 3.166592], [1.580856, 11.025357, 4.746066], [0.000457, 9.451197, 6.306753], [1.580856, 11.025357, 7.86744], [0.000457, 9.443716, 9.446913], [1.611368, 10.994844, 10.998042], [3.235138, 0.001355, 0.004553], [4.74197, 1.581754, 1.584951], [3.162497, 0.001355, 3.166592], [4.728584, 1.578647, 4.732679], [3.155016, 0.001355, 6.306753], [4.728584, 1.578647, 7.880826], [3.162497, 0.001355, 9.446913], [4.74197, 1.581754, 11.028554], [3.162497, 3.163395, 0.004553], [4.728584, 4.729482, 1.581845], [3.146987, 3.147885, 3.151083], [4.729967, 4.730865, 4.734063], [3.154807, 3.155705, 6.306753], [4.729967, 4.730865, 7.879443], [3.146987, 3.147885, 9.462423], [4.728584, 4.729482, 11.031661], [3.155016, 6.303555, 0.004553], [4.728584, 7.877629, 1.581845], [3.154807, 6.303555, 3.158902], [4.729967, 7.876245, 4.734063], [3.152192, 6.303555, 6.306753], [4.729967, 7.876245, 7.879443], [3.154807, 6.303555, 9.454603], [4.728584, 7.877629, 11.031661], [3.162497, 9.443716, 0.004553], [4.74197, 11.025357, 1.584951], [3.146987, 9.459225, 3.151083], [4.728584, 11.028463, 4.732679], [3.154807, 9.451406, 6.306753], [4.728584, 11.028463, 7.880826], [3.146987, 9.459225, 9.462423], [4.74197, 11.025357, 11.028554], [6.302657, 0.001355, 0.004553], [7.863344, 1.581754, 1.584951], [6.302657, 0.001355, 3.159111], [7.876731, 1.578647, 4.732679], [6.302657, 0.001355, 6.306753], [7.876731, 1.578647, 7.880826], [6.302657, 0.001355, 9.454394], [7.863344, 1.581754, 11.028554], [6.302657, 3.155914, 0.004553], [7.876731, 4.729482, 1.581845], [6.302657, 3.155705, 3.158902], [7.875347, 4.730865, 4.734063], [6.302657, 3.15309, 6.306753], [7.875347, 4.730865, 7.879443], [6.302657, 3.155705, 9.454603], [7.876731, 4.729482, 11.031661], [6.302657, 6.303555, 0.004553], [7.876731, 7.877629, 1.581845], [6.302657, 6.303555, 3.156287], [7.875347, 7.876245, 4.734063], [6.302657, 6.303555, 6.306753], [7.875347, 7.876245, 7.879443], [6.302657, 6.303555, 9.457218], [7.876731, 7.877629, 11.031661], [6.302657, 9.451197, 0.004553], [7.863344, 11.025357, 1.584951], [6.302657, 9.451406, 3.158902], [7.876731, 11.028463, 4.732679], [6.302657, 9.454021, 6.306753], [7.876731, 11.028463, 7.880826], [6.302657, 9.451406, 9.454603], [7.863344, 11.025357, 11.028554], [9.370176, 0.001355, 0.004553], [10.993946, 1.612266, 1.615464], [9.442818, 0.001355, 3.166592], [11.024459, 1.581754, 4.746066], [9.450299, 0.001355, 6.306753], [11.024459, 1.581754, 7.86744], [9.442818, 0.001355, 9.446913], [10.993946, 1.612266, 10.998042], [9.442818, 3.163395, 0.004553], [11.024459, 4.742869, 1.584951], [9.458327, 3.147885, 3.151083], [11.027565, 4.729482, 4.732679], [9.450508, 3.155705, 6.306753], [11.027565, 4.729482, 7.880826], [9.458327, 3.147885, 9.462423], [11.024459, 4.742869, 11.028554], [9.450299, 6.303555, 0.004553], [11.024459, 7.864242, 1.584951], [9.450508, 6.303555, 3.158902], [11.027565, 7.877629, 4.732679], [9.453123, 6.303555, 6.306753], [11.027565, 7.877629, 7.880826], [9.450508, 6.303555, 9.454603], [11.024459, 7.864242, 11.028554], [9.442818, 9.443716, 0.004553], [10.993946, 10.994844, 1.615464], [9.458327, 9.459225, 3.151083], [11.024459, 11.025357, 4.746066], [9.450508, 9.451406, 6.306753], [11.024459, 11.025357, 7.86744], [9.458327, 9.459225, 9.462423], [10.993946, 10.994844, 10.998042]]}, "relaxed_by_dft_angstrom": {"symbols": ["La", "Mo", "Mo", "Mo", "Mo", "Mo", "Mo", "Mo", "Mo", "Mo", "Mo", "Mo", "Mo", "Mo", "Mo", "Mo", "Mo", "Mo", "Mo", "Mo", "Mo", "Mo", "Mo", "Mo", "Mo", "Mo", "Mo", "Mo", "Mo", "Mo", "Mo", "Mo", "Mo", "Mo", "Mo", "Mo", "Mo", "Mo", "Mo", "Mo", "Mo", "Mo", "Mo", "Mo", "Mo", "Mo", "Mo", "Mo", "Mo", "Mo", "Mo", "Mo", "Mo", "Mo", "Mo", "Mo", "Mo", "Mo", "Mo", "Mo", "Mo", "Mo", "Mo", "Mo", "Mo", "Mo", "Mo", "Mo", "Mo", "Mo", "Mo", "Mo", "Mo", "Mo", "Mo", "Mo", "Mo", "Mo", "Mo", "Mo", "Mo", "Mo", "Mo", "Mo", "Mo", "Mo", "Mo", "Mo", "Mo", "Mo", "Mo", "Mo", "Mo", "Mo", "Mo", "Mo", "Mo", "Mo", "Mo", "Mo", "Mo", "Mo", "Mo", "Mo", "Mo", "Mo", "Mo", "Mo", "Mo", "Mo", "Mo", "Mo", "Mo", "Mo", "Mo", "Mo", "Mo", "Mo", "Mo", "Mo", "Mo", "Mo", "Mo", "Mo", "Mo", "Mo", "Mo", "Mo"], "cell": [[12.6044, 0.0, 0.0], [0.0, 12.6044, 0.0], [0.0, 0.0, 12.6044]], "positions": [[0.000457, 0.001355, 0.004553], [1.611368, 1.612266, 1.615464], [0.000457, 0.001355, 3.239233], [1.580856, 1.581754, 4.746066], [0.000457, 0.001355, 6.306753], [1.580856, 1.581754, 7.86744], [0.000457, 0.001355, 9.374272], [1.611368, 1.612266, 10.998042], [0.000457, 3.236036, 0.004553], [1.580856, 4.742868, 1.584951], [0.000457, 3.163395, 3.166592], [1.577749, 4.729482, 4.732679], [0.000457, 3.155914, 6.306753], [1.577749, 4.729482, 7.880826], [0.000457, 3.163395, 9.446913], [1.580856, 4.742868, 11.028554], [0.000457, 6.303555, 0.004553], [1.580856, 7.864242, 1.584951], [0.000457, 6.303555, 3.159111], [1.577749, 7.877629, 4.732679], [0.000457, 6.303555, 6.306753], [1.577749, 7.877629, 7.880826], [0.000457, 6.303555, 9.454394], [1.580856, 7.864242, 11.028554], [0.000457, 9.371075, 0.004553], [1.611368, 10.994844, 1.615464], [0.000457, 9.443716, 3.166592], [1.580856, 11.025357, 4.746066], [0.000457, 9.451197, 6.306753], [1.580856, 11.025357, 7.86744], [0.000457, 9.443716, 9.446913], [1.611368, 10.994844, 10.998042], [3.235138, 0.001355, 0.004553], [4.74197, 1.581754, 1.584951], [3.162497, 0.001355, 3.166592], [4.728584, 1.578647, 4.732679], [3.155016, 0.001355, 6.306753], [4.728584, 1.578647, 7.880826], [3.162497, 0.001355, 9.446913], [4.74197, 1.581754, 11.028554], [3.162497, 3.163395, 0.004553], [4.728584, 4.729482, 1.581845], [3.146987, 3.147885, 3.151083], [4.729967, 4.730865, 4.734063], [3.154807, 3.155705, 6.306753], [4.729967, 4.730865, 7.879443], [3.146987, 3.147885, 9.462423], [4.728584, 4.729482, 11.031661], [3.155016, 6.303555, 0.004553], [4.728584, 7.877629, 1.581845], [3.154807, 6.303555, 3.158902], [4.729967, 7.876245, 4.734063], [3.152192, 6.303555, 6.306753], [4.729967, 7.876245, 7.879443], [3.154807, 6.303555, 9.454603], [4.728584, 7.877629, 11.031661], [3.162497, 9.443716, 0.004553], [4.74197, 11.025357, 1.584951], [3.146987, 9.459225, 3.151083], [4.728584, 11.028463, 4.732679], [3.154807, 9.451406, 6.306753], [4.728584, 11.028463, 7.880826], [3.146987, 9.459225, 9.462423], [4.74197, 11.025357, 11.028554], [6.302657, 0.001355, 0.004553], [7.863344, 1.581754, 1.584951], [6.302657, 0.001355, 3.159111], [7.876731, 1.578647, 4.732679], [6.302657, 0.001355, 6.306753], [7.876731, 1.578647, 7.880826], [6.302657, 0.001355, 9.454394], [7.863344, 1.581754, 11.028554], [6.302657, 3.155914, 0.004553], [7.876731, 4.729482, 1.581845], [6.302657, 3.155705, 3.158902], [7.875347, 4.730865, 4.734063], [6.302657, 3.15309, 6.306753], [7.875347, 4.730865, 7.879443], [6.302657, 3.155705, 9.454603], [7.876731, 4.729482, 11.031661], [6.302657, 6.303555, 0.004553], [7.876731, 7.877629, 1.581845], [6.302657, 6.303555, 3.156287], [7.875347, 7.876245, 4.734063], [6.302657, 6.303555, 6.306753], [7.875347, 7.876245, 7.879443], [6.302657, 6.303555, 9.457218], [7.876731, 7.877629, 11.031661], [6.302657, 9.451197, 0.004553], [7.863344, 11.025357, 1.584951], [6.302657, 9.451406, 3.158902], [7.876731, 11.028463, 4.732679], [6.302657, 9.454021, 6.306753], [7.876731, 11.028463, 7.880826], [6.302657, 9.451406, 9.454603], [7.863344, 11.025357, 11.028554], [9.370177, 0.001355, 0.004553], [10.993946, 1.612266, 1.615464], [9.442818, 0.001355, 3.166592], [11.024459, 1.581754, 4.746066], [9.450299, 0.001355, 6.306753], [11.024459, 1.581754, 7.86744], [9.442818, 0.001355, 9.446913], [10.993946, 1.612266, 10.998042], [9.442818, 3.163395, 0.004553], [11.024459, 4.742868, 1.584951], [9.458327, 3.147885, 3.151083], [11.027565, 4.729482, 4.732679], [9.450508, 3.155705, 6.306753], [11.027565, 4.729482, 7.880826], [9.458327, 3.147885, 9.462423], [11.024459, 4.742868, 11.028554], [9.450299, 6.303555, 0.004553], [11.024459, 7.864242, 1.584951], [9.450508, 6.303555, 3.158902], [11.027565, 7.877629, 4.732679], [9.453123, 6.303555, 6.306753], [11.027565, 7.877629, 7.880826], [9.450508, 6.303555, 9.454603], [11.024459, 7.864242, 11.028554], [9.442818, 9.443716, 0.004553], [10.993946, 10.994844, 1.615464], [9.458327, 9.459225, 3.151083], [11.024459, 11.025357, 4.746066], [9.450508, 9.451406, 6.306753], [11.024459, 11.025357, 7.86744], [9.458327, 9.459225, 9.462423], [10.993946, 10.994844, 10.998042]]}}, {"cell": "clean Σ3(111) tilt boundary", "k_mesh": [5, 5, 2], "energy_eV": -476871.49597638065, "stress_GPa": [[2.1327, -0.0106, -0.0031], [-0.0106, 2.119, -0.0477], [-0.0031, -0.0477, 0.9486]], "total_site_moment_bohr_magnetons": 0.0, "start_made_by": "relaxation in the learned potential PET-OMat", "start_angstrom": {"symbols": ["Mo", "Mo", "Mo", "Mo", "Mo", "Mo", "Mo", "Mo", "Mo", "Mo", "Mo", "Mo", "Mo", "Mo", "Mo", "Mo", "Mo", "Mo", "Mo", "Mo", "Mo", "Mo", "Mo", "Mo", "Mo", "Mo", "Mo", "Mo", "Mo", "Mo", "Mo", "Mo", "Mo", "Mo", "Mo", "Mo", "Mo", "Mo", "Mo", "Mo", "Mo", "Mo", "Mo", "Mo", "Mo", "Mo", "Mo", "Mo", "Mo", "Mo", "Mo", "Mo", "Mo", "Mo", "Mo", "Mo", "Mo", "Mo", "Mo", "Mo", "Mo", "Mo", "Mo", "Mo", "Mo", "Mo", "Mo", "Mo", "Mo", "Mo", "Mo", "Mo", "Mo", "Mo", "Mo", "Mo", "Mo", "Mo", "Mo", "Mo", "Mo", "Mo", "Mo", "Mo", "Mo", "Mo", "Mo", "Mo", "Mo", "Mo", "Mo", "Mo", "Mo", "Mo", "Mo", "Mo"], "cell": [[8.912657, 0.0, 0.0], [4.456328, 7.718587, 0.0], [-1.931076, 0.771859, 22.430559]], "positions": [[-0.902626, 1.562331, 17.290466], [1.399694, 2.72393, 18.512611], [3.628939, 4.012371, 19.229863], [-0.82497, 1.433999, 20.139424], [1.400977, 2.724007, 21.103054], [3.631038, 4.007791, 21.969558], [1.105023, 0.664023, 0.485486], [3.335085, 1.947806, 1.35199], [5.561031, 3.237814, 2.315621], [1.107122, 0.659443, 3.225182], [3.336367, 1.947883, 3.942433], [5.638687, 3.109482, 5.164578], [1.254547, 2.976905, 16.066221], [5.712955, 8.122096, 15.34456], [3.481143, 1.694458, 14.435229], [1.254851, 2.977047, 13.47698], [5.709964, 8.125701, 12.613772], [3.482292, 1.692371, 11.679407], [1.25377, 2.979443, 10.775637], [1.254262, 0.405406, 9.841272], [3.48121, 1.694767, 8.978065], [1.254918, 2.977355, 8.019815], [1.25127, 0.409011, 7.110484], [3.481514, 1.694908, 6.388823], [1.325538, 5.421625, 17.290466], [3.627858, 6.583223, 18.512611], [5.857103, 7.871664, 19.229863], [1.403195, 5.293293, 20.139424], [3.629141, 6.5833, 21.103054], [5.859202, 7.867084, 21.969558], [3.333187, 4.523316, 0.485486], [5.563249, 5.8071, 1.35199], [7.789195, 7.097108, 2.315621], [3.335286, 4.518736, 3.225182], [5.564531, 5.807177, 3.942433], [7.866851, 6.968776, 5.164578], [3.482712, 6.836199, 16.066221], [3.484791, 4.262803, 15.34456], [5.709307, 5.553752, 14.435229], [3.483015, 6.83634, 13.47698], [3.4818, 4.266408, 12.613772], [5.710456, 5.551664, 11.679407], [3.481934, 6.838736, 10.775637], [3.482426, 4.264699, 9.841272], [5.709375, 5.55406, 8.978065], [3.483082, 6.836649, 8.019815], [3.479435, 4.268304, 7.110484], [5.709678, 5.554202, 6.388823], [3.553702, 1.562331, 17.290466], [5.856023, 2.72393, 18.512611], [8.085267, 4.012371, 19.229863], [3.631359, 1.433999, 20.139424], [5.857305, 2.724007, 21.103054], [8.087367, 4.007791, 21.969558], [5.561351, 0.664023, 0.485486], [7.791413, 1.947806, 1.35199], [10.017359, 3.237814, 2.315621], [5.56345, 0.659443, 3.225182], [7.792695, 1.947883, 3.942433], [10.095016, 3.109482, 5.164578], [5.710876, 2.976905, 16.066221], [10.169283, 8.122096, 15.34456], [7.937472, 1.694458, 14.435229], [5.711179, 2.977047, 13.47698], [10.166292, 8.125701, 12.613772], [7.93862, 1.692371, 11.679407], [5.710098, 2.979443, 10.775637], [5.71059, 0.405406, 9.841272], [7.937539, 1.694767, 8.978065], [5.711246, 2.977355, 8.019815], [5.707599, 0.409011, 7.110484], [7.937842, 1.694908, 6.388823], [5.781867, 5.421625, 17.290466], [8.084187, 6.583223, 18.512611], [10.313432, 7.871664, 19.229863], [5.859523, 5.293293, 20.139424], [8.085469, 6.5833, 21.103054], [10.315531, 7.867084, 21.969558], [7.789516, 4.523316, 0.485486], [10.019577, 5.8071, 1.35199], [12.245523, 7.097108, 2.315621], [7.791615, 4.518736, 3.225182], [10.020859, 5.807177, 3.942433], [12.32318, 6.968776, 5.164578], [7.93904, 6.836199, 16.066221], [7.941119, 4.262803, 15.34456], [10.165636, 5.553752, 14.435229], [7.939343, 6.83634, 13.47698], [7.938128, 4.266408, 12.613772], [10.166784, 5.551664, 11.679407], [7.938262, 6.838736, 10.775637], [7.938754, 4.264699, 9.841272], [10.165703, 5.55406, 8.978065], [7.93941, 6.836649, 8.019815], [7.935763, 4.268304, 7.110484], [10.166006, 5.554202, 6.388823]]}, "relaxed_by_dft_angstrom": {"symbols": ["Mo", "Mo", "Mo", "Mo", "Mo", "Mo", "Mo", "Mo", "Mo", "Mo", "Mo", "Mo", "Mo", "Mo", "Mo", "Mo", "Mo", "Mo", "Mo", "Mo", "Mo", "Mo", "Mo", "Mo", "Mo", "Mo", "Mo", "Mo", "Mo", "Mo", "Mo", "Mo", "Mo", "Mo", "Mo", "Mo", "Mo", "Mo", "Mo", "Mo", "Mo", "Mo", "Mo", "Mo", "Mo", "Mo", "Mo", "Mo", "Mo", "Mo", "Mo", "Mo", "Mo", "Mo", "Mo", "Mo", "Mo", "Mo", "Mo", "Mo", "Mo", "Mo", "Mo", "Mo", "Mo", "Mo", "Mo", "Mo", "Mo", "Mo", "Mo", "Mo", "Mo", "Mo", "Mo", "Mo", "Mo", "Mo", "Mo", "Mo", "Mo", "Mo", "Mo", "Mo", "Mo", "Mo", "Mo", "Mo", "Mo", "Mo", "Mo", "Mo", "Mo", "Mo", "Mo", "Mo"], "cell": [[8.912657, 0.0, 0.0], [4.456328, 7.718587, 0.0], [-1.931076, 0.771859, 22.430559]], "positions": [[-0.900266, 1.562659, 17.299248], [1.403379, 2.722577, 18.505559], [3.626514, 4.017454, 19.21225], [-0.82319, 1.432791, 20.157596], [1.39836, 2.728034, 21.085466], [3.630454, 4.008203, 21.99138], [1.105607, 0.66361, 0.463664], [3.337702, 1.943779, 1.369579], [5.559251, 3.239023, 2.297448], [1.109548, 0.654359, 3.242795], [3.332682, 1.949237, 3.949485], [5.636327, 3.109155, 5.155797], [1.253321, 2.978602, 16.075356], [5.714002, 8.118224, 15.353528], [3.479322, 1.69687, 14.428457], [1.25583, 2.973703, 13.498294], [5.709014, 8.126909, 12.601157], [3.481327, 1.693572, 11.690782], [1.254734, 2.978241, 10.764262], [1.255211, 0.404198, 9.853887], [3.480231, 1.69811, 8.95675], [1.256739, 2.974943, 8.026587], [1.250223, 0.412883, 7.101516], [3.48274, 1.693211, 6.379689], [1.327898, 5.421952, 17.299248], [3.631543, 6.58187, 18.505559], [5.854678, 7.876748, 19.21225], [1.404974, 5.292084, 20.157596], [3.626524, 6.587328, 21.085466], [5.858618, 7.867497, 21.99138], [3.333771, 4.522904, 0.463664], [5.565866, 5.803073, 1.369579], [7.787415, 7.098316, 2.297448], [3.337712, 4.513653, 3.242795], [5.560846, 5.80853, 3.949485], [7.864491, 6.968448, 5.155797], [3.481485, 6.837896, 16.075356], [3.485838, 4.258931, 15.353528], [5.707486, 5.556164, 14.428457], [3.483994, 6.832996, 13.498294], [3.48085, 4.267615, 12.601157], [5.709491, 5.552866, 11.690782], [3.482898, 6.837535, 10.764262], [3.483375, 4.263492, 9.853887], [5.708395, 5.557404, 8.95675], [3.484903, 6.834237, 8.026587], [3.478387, 4.272176, 7.101516], [5.710904, 5.552505, 6.379689], [3.556062, 1.562659, 17.299248], [5.859707, 2.722577, 18.505559], [8.082842, 4.017454, 19.21225], [3.633139, 1.432791, 20.157596], [5.854688, 2.728034, 21.085466], [8.086783, 4.008203, 21.99138], [5.561936, 0.66361, 0.463664], [7.79403, 1.943779, 1.369579], [10.01558, 3.239023, 2.297448], [5.565876, 0.654359, 3.242795], [7.789011, 1.949237, 3.949485], [10.092656, 3.109155, 5.155797], [5.70965, 2.978602, 16.075356], [10.17033, 8.118224, 15.353528], [7.935651, 1.69687, 14.428457], [5.712159, 2.973703, 13.498294], [10.165342, 8.126909, 12.601157], [7.937656, 1.693572, 11.690782], [5.711063, 2.978241, 10.764262], [5.71154, 0.404198, 9.853887], [7.936559, 1.69811, 8.95675], [5.713068, 2.974943, 8.026587], [5.706552, 0.412883, 7.101516], [7.939069, 1.693211, 6.379689], [5.784226, 5.421952, 17.299248], [8.087871, 6.58187, 18.505559], [10.311006, 7.876748, 19.21225], [5.861303, 5.292084, 20.157596], [8.082852, 6.587328, 21.085466], [10.314947, 7.867497, 21.99138], [7.7901, 4.522904, 0.463664], [10.022194, 5.803073, 1.369579], [12.243744, 7.098316, 2.297448], [7.79404, 4.513653, 3.242795], [10.017175, 5.80853, 3.949485], [12.32082, 6.968448, 5.155797], [7.937814, 6.837896, 16.075356], [7.942166, 4.258931, 15.353528], [10.163815, 5.556164, 14.428457], [7.940323, 6.832996, 13.498294], [7.937178, 4.267615, 12.601157], [10.16582, 5.552866, 11.690782], [7.939227, 6.837535, 10.764262], [7.939704, 4.263492, 9.853887], [10.164723, 5.557404, 8.95675], [7.941232, 6.834237, 8.026587], [7.934716, 4.272176, 7.101516], [10.167233, 5.552505, 6.379689]]}}, {"cell": "Σ3(111) tilt boundary with one La", "site": "in place of one Mo, 0.6 Å from site 2, 17 neighbours at 2.73–3.69 Å and the next at 4.49", "energy_from_the_grain_eV": -2.077, "k_mesh": [5, 5, 2], "energy_eV": -478167.4708842352, "stress_GPa": [[0.3499, 0.0182, 0.2572], [0.0182, 0.4206, -0.4936], [0.2572, -0.4936, -0.7742]], "total_site_moment_bohr_magnetons": 0.0, "start_made_by": "relaxation in the learned potential PET-OMat", "start_angstrom": {"symbols": ["Mo", "Mo", "Mo", "Mo", "Mo", "Mo", "Mo", "Mo", "Mo", "Mo", "Mo", "Mo", "Mo", "Mo", "Mo", "Mo", "Mo", "Mo", "Mo", "Mo", "Mo", "Mo", "Mo", "Mo", "Mo", "Mo", "Mo", "Mo", "Mo", "Mo", "Mo", "Mo", "Mo", "Mo", "Mo", "Mo", "Mo", "Mo", "Mo", "Mo", "Mo", "Mo", "Mo", "Mo", "Mo", "Mo", "Mo", "Mo", "Mo", "Mo", "Mo", "Mo", "Mo", "Mo", "Mo", "Mo", "Mo", "Mo", "Mo", "Mo", "Mo", "Mo", "Mo", "Mo", "Mo", "Mo", "Mo", "Mo", "Mo", "Mo", "Mo", "Mo", "Mo", "Mo", "Mo", "Mo", "Mo", "Mo", "Mo", "Mo", "Mo", "La", "Mo", "Mo", "Mo", "Mo", "Mo", "Mo", "Mo", "Mo", "Mo", "Mo", "Mo", "Mo", "Mo", "Mo"], "cell": [[8.912657, 0.0, 0.0], [4.456328, 7.718587, 0.0], [-1.931076, 0.771859, 22.430559]], "positions": [[-0.895199, 1.562344, 17.291766], [1.439444, 2.687417, 18.491069], [3.663249, 3.98218, 19.192107], [-0.787537, 1.391487, 20.135225], [1.437807, 2.686084, 21.062941], [3.666852, 3.960593, 21.970814], [1.142329, 0.611208, 0.41254], [3.379349, 1.898398, 1.351957], [5.551153, 3.15573, 2.257501], [1.182082, 0.614136, 3.187125], [3.38053, 1.890303, 3.966934], [5.529721, 3.031243, 5.223757], [1.226032, 3.012351, 16.077056], [5.687957, 8.151625, 15.363375], [3.449603, 1.7351, 14.436613], [1.226232, 3.013089, 13.507206], [5.676272, 8.167998, 12.614241], [3.448261, 1.738463, 11.707624], [1.221996, 3.024033, 10.784808], [1.21207, 0.450099, 9.874405], [3.44417, 1.747886, 8.980774], [1.225557, 3.026057, 8.075703], [1.193389, 0.460464, 7.133939], [3.440254, 1.753865, 6.417307], [1.33166, 5.418887, 17.291546], [3.675804, 6.541906, 18.49214], [5.891252, 7.841468, 19.192166], [1.443314, 5.255944, 20.135695], [3.663869, 6.545803, 21.060514], [5.9001, 7.828199, 21.971414], [3.37703, 4.482391, 0.415434], [5.618109, 5.748282, 1.342579], [7.833531, 7.103874, 2.255249], [3.385671, 4.437571, 3.198501], [5.474234, 5.835808, 3.955963], [7.870572, 7.104926, 5.215122], [3.452232, 6.872377, 16.07935], [3.460025, 4.293867, 15.362982], [5.678015, 5.594479, 14.438731], [3.453936, 6.873127, 13.506484], [3.449752, 4.31166, 12.614505], [5.676318, 5.598001, 11.708108], [3.447942, 6.886025, 10.777381], [3.447379, 4.322912, 9.875888], [5.670128, 5.609517, 8.979863], [3.443221, 6.895555, 8.014568], [3.439073, 4.346986, 7.139896], [5.689355, 5.593207, 6.406226], [3.560481, 1.561621, 17.292326], [5.895203, 2.697221, 18.490728], [8.119927, 3.981851, 19.192541], [3.675212, 1.390884, 20.134625], [5.894368, 2.684677, 21.057304], [8.132847, 3.960868, 21.970913], [5.611878, 0.611309, 0.41049], [7.836569, 1.906256, 1.337635], [10.118697, 3.153002, 2.25886], [5.583738, 0.616688, 3.180222], [7.832651, 1.719341, 3.932959], [10.201733, 3.036351, 5.22753], [5.681962, 3.01082, 16.075375], [10.145218, 8.152462, 15.362442], [7.90694, 1.734837, 14.437113], [5.681728, 3.013075, 13.506595], [10.135046, 8.168389, 12.613359], [7.904641, 1.738328, 11.706915], [5.674953, 3.023854, 10.784121], [5.682463, 0.450257, 9.873237], [7.900061, 1.750231, 8.973832], [5.665798, 3.025929, 8.07301], [5.687602, 0.459195, 7.129305], [7.900683, 1.802206, 6.393051], [5.790375, 5.418028, 17.293009], [8.113181, 6.541582, 18.490438], [10.347366, 7.84136, 19.174987], [5.899941, 5.251877, 20.170249], [8.12386, 6.545306, 21.058638], [10.356583, 7.822336, 21.967615], [7.83349, 4.476275, 0.423897], [10.056337, 5.748789, 1.341323], [12.291916, 7.041649, 2.203471], [7.851233, 4.438941, 3.796251], [10.206114, 5.843825, 3.95009], [12.318119, 6.981968, 5.080622], [7.912602, 6.87313, 16.076267], [7.915445, 4.293806, 15.363365], [10.134651, 5.593603, 14.437009], [7.910431, 6.873801, 13.506837], [7.905227, 4.310194, 12.616073], [10.132859, 5.597787, 11.707857], [7.905003, 6.887097, 10.783576], [7.903486, 4.314343, 9.883784], [10.128777, 5.608922, 8.977829], [7.901851, 6.898039, 8.067816], [7.894249, 4.333622, 7.176968], [10.099618, 5.58633, 6.401355]]}, "relaxed_by_dft_angstrom": {"symbols": ["Mo", "Mo", "Mo", "Mo", "Mo", "Mo", "Mo", "Mo", "Mo", "Mo", "Mo", "Mo", "Mo", "Mo", "Mo", "Mo", "Mo", "Mo", "Mo", "Mo", "Mo", "Mo", "Mo", "Mo", "Mo", "Mo", "Mo", "Mo", "Mo", "Mo", "Mo", "Mo", "Mo", "Mo", "Mo", "Mo", "Mo", "Mo", "Mo", "Mo", "Mo", "Mo", "Mo", "Mo", "Mo", "Mo", "Mo", "Mo", "Mo", "Mo", "Mo", "Mo", "Mo", "Mo", "Mo", "Mo", "Mo", "Mo", "Mo", "Mo", "Mo", "Mo", "Mo", "Mo", "Mo", "Mo", "Mo", "Mo", "Mo", "Mo", "Mo", "Mo", "Mo", "Mo", "Mo", "Mo", "Mo", "Mo", "Mo", "Mo", "Mo", "La", "Mo", "Mo", "Mo", "Mo", "Mo", "Mo", "Mo", "Mo", "Mo", "Mo", "Mo", "Mo", "Mo", "Mo"], "cell": [[8.912657, 0.0, 0.0], [4.456328, 7.718587, 0.0], [-1.931076, 0.771859, 22.430559]], "positions": [[-0.895145, 1.564259, 17.288853], [1.438133, 2.679528, 18.484255], [3.663023, 3.973253, 19.184158], [-0.788589, 1.38352, 20.123023], [1.440808, 2.677169, 21.058418], [3.667395, 3.950228, 21.956131], [1.146754, 0.603891, 0.413728], [3.379873, 1.890196, 1.334308], [5.556991, 3.142616, 2.246794], [1.177548, 0.608096, 3.174256], [3.388976, 1.874117, 3.942245], [5.534114, 3.04527, 5.235237], [1.227069, 3.017819, 16.074886], [5.687752, 8.155705, 15.372111], [3.447562, 1.740881, 14.43692], [1.226861, 3.016647, 13.512323], [5.673268, 8.173391, 12.620986], [3.446369, 1.743771, 11.70745], [1.22002, 3.030507, 10.792038], [1.203013, 0.455706, 9.878864], [3.441489, 1.754033, 8.983711], [1.222705, 3.036365, 8.085506], [1.199823, 0.467774, 7.144118], [3.439172, 1.765946, 6.410896], [1.330574, 5.423417, 17.285083], [3.6797, 6.534048, 18.48923], [5.893707, 7.837068, 19.185682], [1.44435, 5.251389, 20.121878], [3.662448, 6.539544, 21.050552], [5.902824, 7.820611, 21.957008], [3.379459, 4.471395, 0.41559], [5.624455, 5.739192, 1.325369], [7.838585, 7.091599, 2.244366], [3.384637, 4.42821, 3.180422], [5.47316, 5.818749, 3.948489], [7.870596, 7.088621, 5.232017], [3.447854, 6.87799, 16.082584], [3.462075, 4.298726, 15.369895], [5.676666, 5.599814, 14.445883], [3.45395, 6.877308, 13.509228], [3.447696, 4.317875, 12.620622], [5.676135, 5.603245, 11.715047], [3.444681, 6.893069, 10.788081], [3.443547, 4.336367, 9.882149], [5.667078, 5.615836, 8.997928], [3.439761, 6.905381, 8.002552], [3.439422, 4.34898, 7.151985], [5.696004, 5.601318, 6.420756], [3.559426, 1.564056, 17.28794], [5.89627, 2.696017, 18.489218], [8.124351, 3.973646, 19.186164], [3.677413, 1.383508, 20.121105], [5.895985, 2.674149, 21.050915], [8.136946, 3.951015, 21.955946], [5.613426, 0.603367, 0.412528], [7.837683, 1.913654, 1.325011], [10.121906, 3.141933, 2.249703], [5.591653, 0.607844, 3.168998], [7.843219, 1.716884, 3.930625], [10.20601, 3.046183, 5.238173], [5.679883, 3.009495, 16.076186], [10.146689, 8.157516, 15.363966], [7.906458, 1.740316, 14.442867], [5.679517, 3.017597, 13.511233], [10.133243, 8.17417, 12.620306], [7.90242, 1.745422, 11.713492], [5.670368, 3.030173, 10.791726], [5.684506, 0.455518, 9.876663], [7.899137, 1.752758, 8.992298], [5.661904, 3.037819, 8.084947], [5.678183, 0.468411, 7.144028], [7.896021, 1.819254, 6.411955], [5.791113, 5.41762, 17.295293], [8.108233, 6.532119, 18.487328], [10.349589, 7.833661, 19.161841], [5.900942, 5.24397, 20.153361], [8.128617, 6.53942, 21.050365], [10.358316, 7.813979, 21.95964], [7.835174, 4.46806, 0.422988], [10.048357, 5.737839, 1.3257], [12.29507, 7.034378, 2.191055], [7.848522, 4.441343, 3.814065], [10.215431, 5.819641, 3.943346], [12.318142, 6.981592, 5.046561], [7.916181, 6.88101, 16.077016], [7.914656, 4.298611, 15.368414], [10.133656, 5.598217, 14.440912], [7.908648, 6.879247, 13.512152], [7.902299, 4.315587, 12.622942], [10.128775, 5.603402, 11.714901], [7.901852, 6.895963, 10.792508], [7.901266, 4.320827, 9.891692], [10.128969, 5.614551, 8.996106], [7.897049, 6.909302, 8.082376], [7.892934, 4.338968, 7.211982], [10.086451, 5.596734, 6.418758]]}}, {"cell": "Σ3(111) tilt boundary with one La", "site": "in place of one Mo, 0.0 Å from site 3, 14 neighbours at 2.89–3.38 Å and the next at 4.45", "energy_from_the_grain_eV": -1.841, "k_mesh": [5, 5, 2], "energy_eV": -478167.1631718559, "stress_GPa": [[0.313, -0.0001, 0.1042], [-0.0001, 0.3015, -0.1949], [0.1042, -0.1949, -1.8954]], "total_site_moment_bohr_magnetons": 0.0, "start_made_by": "relaxation in the learned potential PET-OMat", "start_angstrom": {"symbols": ["Mo", "Mo", "Mo", "Mo", "Mo", "Mo", "Mo", "Mo", "Mo", "Mo", "Mo", "Mo", "Mo", "Mo", "Mo", "Mo", "Mo", "Mo", "Mo", "Mo", "Mo", "Mo", "Mo", "Mo", "Mo", "Mo", "Mo", "Mo", "Mo", "Mo", "Mo", "Mo", "Mo", "Mo", "Mo", "Mo", "Mo", "Mo", "Mo", "Mo", "Mo", "Mo", "Mo", "Mo", "Mo", "Mo", "Mo", "Mo", "La", "Mo", "Mo", "Mo", "Mo", "Mo", "Mo", "Mo", "Mo", "Mo", "Mo", "Mo", "Mo", "Mo", "Mo", "Mo", "Mo", "Mo", "Mo", "Mo", "Mo", "Mo", "Mo", "Mo", "Mo", "Mo", "Mo", "Mo", "Mo", "Mo", "Mo", "Mo", "Mo", "Mo", "Mo", "Mo", "Mo", "Mo", "Mo", "Mo", "Mo", "Mo", "Mo", "Mo", "Mo", "Mo", "Mo", "Mo"], "cell": [[8.912657, 0.0, 0.0], [4.456328, 7.718587, 0.0], [-1.931076, 0.771859, 22.430559]], "positions": [[-0.901416, 1.514994, 17.297351], [1.312011, 2.814053, 18.572461], [3.608469, 4.096483, 19.321311], [-0.844595, 1.458154, 20.22592], [1.365874, 2.779338, 21.135524], [3.611576, 4.060091, 22.05371], [1.087892, 0.703316, 0.509008], [3.320312, 1.984299, 1.408722], [5.542987, 3.272603, 2.331206], [1.094187, 0.690884, 3.280254], [3.315754, 1.989239, 3.971771], [5.635805, 3.116498, 5.16676], [1.187537, 2.990279, 16.048891], [5.703909, 8.073651, 15.262357], [3.49533, 1.669759, 14.295248], [1.257018, 2.953223, 13.464157], [5.719262, 8.091159, 12.550933], [3.49745, 1.665742, 11.677821], [1.269776, 2.950949, 10.736043], [1.275209, 0.379303, 9.831917], [3.495089, 1.673218, 8.935793], [1.27108, 2.949803, 8.013031], [1.262929, 0.390356, 7.086921], [3.497846, 1.670113, 6.382467], [1.374126, 5.455843, 17.302228], [3.60861, 6.63518, 18.527114], [5.810204, 7.902528, 19.316058], [1.40232, 5.350699, 20.228285], [3.606701, 6.631527, 21.133887], [5.831288, 7.905938, 22.053539], [3.317459, 4.565236, 0.509706], [5.548792, 5.843238, 1.411515], [7.775889, 7.140744, 2.331161], [3.322649, 4.551331, 3.28013], [5.545853, 5.847343, 3.971941], [7.863015, 6.97363, 5.167195], [3.505365, 6.79887, 16.067119], [3.503058, 4.2552, 15.268045], [5.70905, 5.532633, 14.370627], [3.502808, 6.801208, 13.459667], [3.499225, 4.247003, 12.551681], [5.725329, 5.524192, 11.656608], [3.499448, 6.809425, 10.730088], [3.499381, 4.23198, 9.832252], [5.723231, 5.531748, 8.939475], [3.499739, 6.808786, 8.013294], [3.491607, 4.250223, 7.086571], [5.725083, 5.529937, 6.381202], [3.556421, 1.570424, 17.302436], [5.914684, 2.821895, 18.558238], [8.061373, 4.062642, 19.217606], [3.616768, 1.472412, 20.303297], [5.851126, 2.779953, 21.132688], [8.069102, 4.049872, 22.036615], [5.544896, 0.70389, 0.486537], [7.777742, 1.984296, 1.406846], [9.99915, 3.278853, 2.331686], [5.550506, 0.691514, 3.29103], [7.776062, 1.989005, 3.971079], [10.092135, 3.115299, 5.166734], [5.815139, 2.987003, 16.033021], [10.219664, 8.07103, 15.254959], [7.956833, 1.639392, 14.365208], [5.744998, 2.952095, 13.460638], [10.190816, 8.091528, 12.550391], [7.955064, 1.662609, 11.655187], [5.729028, 2.950832, 10.734847], [5.723458, 0.37937, 9.831604], [7.951809, 1.672549, 8.939313], [5.728813, 2.950112, 8.013291], [5.720328, 0.389964, 7.086469], [7.953112, 1.670077, 6.380618], [5.737813, 5.454672, 17.308009], [8.062903, 6.533877, 18.545155], [10.313154, 7.906436, 19.308693], [5.820976, 5.350616, 20.233343], [8.064112, 6.610399, 21.129985], [10.305447, 7.905223, 22.052346], [7.77114, 4.565162, 0.510782], [10.005236, 5.842378, 1.405763], [12.222313, 7.140843, 2.330945], [7.778581, 4.55123, 3.279837], [10.002276, 5.846106, 3.971157], [12.320849, 6.97411, 5.166932], [7.961472, 6.717207, 16.020721], [7.961031, 4.226754, 15.354406], [10.203792, 5.531963, 14.36862], [7.958088, 6.787329, 13.457707], [7.95509, 4.237632, 12.566603], [10.184624, 5.524092, 11.65595], [7.955806, 6.807903, 10.733544], [7.955851, 4.236232, 9.830627], [10.180156, 5.53144, 8.939377], [7.956353, 6.807895, 8.013293], [7.947837, 4.249669, 7.086963], [10.181773, 5.52944, 6.380881]]}, "relaxed_by_dft_angstrom": {"symbols": ["Mo", "Mo", "Mo", "Mo", "Mo", "Mo", "Mo", "Mo", "Mo", "Mo", "Mo", "Mo", "Mo", "Mo", "Mo", "Mo", "Mo", "Mo", "Mo", "Mo", "Mo", "Mo", "Mo", "Mo", "Mo", "Mo", "Mo", "Mo", "Mo", "Mo", "Mo", "Mo", "Mo", "Mo", "Mo", "Mo", "Mo", "Mo", "Mo", "Mo", "Mo", "Mo", "Mo", "Mo", "Mo", "Mo", "Mo", "Mo", "La", "Mo", "Mo", "Mo", "Mo", "Mo", "Mo", "Mo", "Mo", "Mo", "Mo", "Mo", "Mo", "Mo", "Mo", "Mo", "Mo", "Mo", "Mo", "Mo", "Mo", "Mo", "Mo", "Mo", "Mo", "Mo", "Mo", "Mo", "Mo", "Mo", "Mo", "Mo", "Mo", "Mo", "Mo", "Mo", "Mo", "Mo", "Mo", "Mo", "Mo", "Mo", "Mo", "Mo", "Mo", "Mo", "Mo", "Mo"], "cell": [[8.912657, 0.0, 0.0], [4.456328, 7.718587, 0.0], [-1.931076, 0.771859, 22.430559]], "positions": [[-0.901335, 1.507012, 17.296208], [1.299782, 2.828165, 18.591059], [3.608074, 4.096066, 19.339845], [-0.849977, 1.462096, 20.235942], [1.361072, 2.785479, 21.151888], [3.607591, 4.066326, 22.055382], [1.083604, 0.709373, 0.524025], [3.321747, 1.987606, 1.419257], [5.54058, 3.274905, 2.339288], [1.090522, 0.695015, 3.294038], [3.3092, 1.996935, 3.976845], [5.63588, 3.120716, 5.166974], [1.186955, 2.984287, 16.046602], [5.701643, 8.071522, 15.24593], [3.499905, 1.662075, 14.316681], [1.259099, 2.950863, 13.451948], [5.72398, 8.086109, 12.547275], [3.500886, 1.660951, 11.675488], [1.272817, 2.946236, 10.729735], [1.281076, 0.376264, 9.826383], [3.496679, 1.66949, 8.927358], [1.272701, 2.945586, 8.002028], [1.264319, 0.386294, 7.06786], [3.504013, 1.664132, 6.378092], [1.380976, 5.462038, 17.303459], [3.604618, 6.637783, 18.53535], [5.807304, 7.901644, 19.338961], [1.397918, 5.360334, 20.239486], [3.605435, 6.636238, 21.151649], [5.827909, 7.913973, 22.054865], [3.314715, 4.57539, 0.525053], [5.546549, 5.848841, 1.416159], [7.777137, 7.149269, 2.340653], [3.319943, 4.55596, 3.294374], [5.544696, 5.851778, 3.975791], [7.861319, 6.973107, 5.169216], [3.50655, 6.795486, 16.059206], [3.50258, 4.258021, 15.254058], [5.708333, 5.526419, 14.357634], [3.505176, 6.798573, 13.442528], [3.502806, 4.239892, 12.547875], [5.727966, 5.518853, 11.64425], [3.5023, 6.805182, 10.728068], [3.502359, 4.223933, 9.826556], [5.725164, 5.528325, 8.930659], [3.502818, 6.803302, 8.009956], [3.492073, 4.244881, 7.068071], [5.72729, 5.525822, 6.381005], [3.552258, 1.56542, 17.296752], [5.912718, 2.83439, 18.570036], [8.060345, 4.065092, 19.248019], [3.613281, 1.479813, 20.276771], [5.852764, 2.785803, 21.147433], [8.066231, 4.056674, 22.048389], [5.541922, 0.711297, 0.487706], [7.771485, 1.988236, 1.41654], [9.99686, 3.285042, 2.338266], [5.546792, 0.695281, 3.321831], [7.779045, 1.996783, 3.974844], [10.089949, 3.119216, 5.163179], [5.822739, 2.977582, 16.023749], [10.219621, 8.069886, 15.241273], [7.961593, 1.636616, 14.349504], [5.749333, 2.950882, 13.446805], [10.192874, 8.086894, 12.546546], [7.959143, 1.656258, 11.641538], [5.731007, 2.946048, 10.72734], [5.724134, 0.37605, 9.827454], [7.954805, 1.667646, 8.932611], [5.731803, 2.945858, 8.006194], [5.720591, 0.385421, 7.072928], [7.951337, 1.662903, 6.378262], [5.731072, 5.460455, 17.313026], [8.055485, 6.537164, 18.551717], [10.315609, 7.9045, 19.332533], [5.819614, 5.356785, 20.245187], [8.062713, 6.612949, 21.143245], [10.302875, 7.912544, 22.053616], [7.767073, 4.574126, 0.526161], [10.002545, 5.852384, 1.415168], [12.216151, 7.149674, 2.340923], [7.773995, 4.556238, 3.293849], [10.000478, 5.844637, 3.974897], [12.321495, 6.974491, 5.166777], [7.968111, 6.70137, 16.003054], [7.96202, 4.221958, 15.328122], [10.209562, 5.522563, 14.353358], [7.960809, 6.780325, 13.441584], [7.95742, 4.233044, 12.555536], [10.189818, 5.518612, 11.642582], [7.958398, 6.804585, 10.725359], [7.959335, 4.231218, 9.823297], [10.183208, 5.527166, 8.932938], [7.958723, 6.80356, 8.00611], [7.949425, 4.244129, 7.076953], [10.183913, 5.52906, 6.379961]]}}, {"cell": "clean Σ5(310) tilt boundary", "k_mesh": [4, 3, 2], "energy_eV": -536478.7036538422, "stress_GPa": [[3.341, 0.0, -0.0], [0.0, 1.9473, -0.0], [-0.0, -0.0, 0.4191]], "total_site_moment_bohr_magnetons": 0.0, "start_made_by": "relaxation in the learned potential PET-OMat", "start_angstrom": {"symbols": ["Mo", "Mo", "Mo", "Mo", "Mo", "Mo", "Mo", "Mo", "Mo", "Mo", "Mo", "Mo", "Mo", "Mo", "Mo", "Mo", "Mo", "Mo", "Mo", "Mo", "Mo", "Mo", "Mo", "Mo", "Mo", "Mo", "Mo", "Mo", "Mo", "Mo", "Mo", "Mo", "Mo", "Mo", "Mo", "Mo", "Mo", "Mo", "Mo", "Mo", "Mo", "Mo", "Mo", "Mo", "Mo", "Mo", "Mo", "Mo", "Mo", "Mo", "Mo", "Mo", "Mo", "Mo", "Mo", "Mo", "Mo", "Mo", "Mo", "Mo", "Mo", "Mo", "Mo", "Mo", "Mo", "Mo", "Mo", "Mo", "Mo", "Mo", "Mo", "Mo", "Mo", "Mo", "Mo", "Mo", "Mo", "Mo", "Mo", "Mo", "Mo", "Mo", "Mo", "Mo", "Mo", "Mo", "Mo", "Mo", "Mo", "Mo", "Mo", "Mo", "Mo", "Mo", "Mo", "Mo", "Mo", "Mo", "Mo", "Mo", "Mo", "Mo", "Mo", "Mo", "Mo", "Mo", "Mo", "Mo"], "cell": [[9.4533, 0.0, 0.0], [0.0, 9.964653, 0.0], [0.0, 0.0, 18.447028]], "positions": [[1.595761, 3.231498, 14.533209], [3.253524, 1.236072, 15.439747], [3.229547, 4.246029, 16.446156], [1.664673, 2.236497, 17.459469], [0.089123, 0.262707, 18.42249], [3.229547, 3.235501, 0.988775], [1.677974, 1.263132, 1.995184], [1.595761, 4.250032, 2.901722], [3.5426, 2.213315, 4.105708], [1.96705, 0.285889, 13.329222], [2.338338, 3.231498, 12.125236], [0.680576, 1.236072, 11.218698], [3.855652, 4.246029, 10.212289], [2.269427, 2.236497, 9.198976], [0.693877, 0.262707, 8.235955], [3.855652, 3.235501, 7.222642], [2.256126, 1.263132, 6.216233], [2.338338, 4.250032, 5.309695], [3.171311, 8.213825, 14.533209], [4.829074, 6.218399, 15.439747], [4.805097, 9.228356, 16.446156], [3.240223, 7.218823, 17.459469], [1.664673, 5.245033, 18.42249], [4.805097, 8.217828, 0.988775], [3.253524, 6.245458, 1.995184], [3.171311, 9.232358, 2.901722], [5.11815, 7.195641, 4.105708], [3.5426, 5.268216, 13.329222], [3.913888, 8.213825, 12.125236], [2.256126, 6.218399, 11.218698], [5.431202, 9.228356, 10.212289], [3.844977, 7.218823, 9.198976], [2.269427, 5.245033, 8.235955], [5.431202, 8.217828, 7.222642], [3.831676, 6.245458, 6.216233], [3.913888, 9.232358, 5.309695], [4.746861, 3.231498, 14.533209], [6.404624, 1.236072, 15.439747], [6.380647, 4.246029, 16.446156], [4.815773, 2.236497, 17.459469], [3.240223, 0.262707, 18.42249], [6.380647, 3.235501, 0.988775], [4.829074, 1.263132, 1.995184], [4.746861, 4.250032, 2.901722], [6.6937, 2.213315, 4.105708], [5.11815, 0.285889, 13.329222], [5.489438, 3.231498, 12.125236], [3.831676, 1.236072, 11.218698], [7.006752, 4.246029, 10.212289], [5.420527, 2.236497, 9.198976], [3.844977, 0.262707, 8.235955], [7.006752, 3.235501, 7.222642], [5.407226, 1.263132, 6.216233], [5.489438, 4.250032, 5.309695], [6.322411, 8.213825, 14.533209], [7.980174, 6.218399, 15.439747], [7.956197, 9.228356, 16.446156], [6.391323, 7.218823, 17.459469], [4.815773, 5.245033, 18.42249], [7.956197, 8.217828, 0.988775], [6.404624, 6.245458, 1.995184], [6.322411, 9.232358, 2.901722], [8.26925, 7.195641, 4.105708], [6.6937, 5.268216, 13.329222], [7.064988, 8.213825, 12.125236], [5.407226, 6.218399, 11.218698], [8.582302, 9.228356, 10.212289], [6.996077, 7.218823, 9.198976], [5.420527, 5.245033, 8.235955], [8.582302, 8.217828, 7.222642], [6.982776, 6.245458, 6.216233], [7.064988, 9.232358, 5.309695], [7.897961, 3.231498, 14.533209], [0.102424, 1.236072, 15.439747], [0.078447, 4.246029, 16.446156], [7.966873, 2.236497, 17.459469], [6.391323, 0.262707, 18.42249], [0.078447, 3.235501, 0.988775], [7.980174, 1.263132, 1.995184], [7.897961, 4.250032, 2.901722], [0.3915, 2.213315, 4.105708], [8.26925, 0.285889, 13.329222], [8.640538, 3.231498, 12.125236], [6.982776, 1.236072, 11.218698], [0.704552, 4.246029, 10.212289], [8.571627, 2.236497, 9.198976], [6.996077, 0.262707, 8.235955], [0.704552, 3.235501, 7.222642], [8.558326, 1.263132, 6.216233], [8.640538, 4.250032, 5.309695], [0.020211, 8.213825, 14.533209], [1.677974, 6.218399, 15.439747], [1.653997, 9.228356, 16.446156], [0.089123, 7.218823, 17.459469], [7.966873, 5.245033, 18.42249], [1.653997, 8.217828, 0.988775], [0.102424, 6.245458, 1.995184], [0.020211, 9.232358, 2.901722], [1.96705, 7.195641, 4.105708], [0.3915, 5.268216, 13.329222], [0.762788, 8.213825, 12.125236], [8.558326, 6.218399, 11.218698], [2.280102, 9.228356, 10.212289], [0.693877, 7.218823, 9.198976], [8.571627, 5.245033, 8.235955], [2.280102, 8.217828, 7.222642], [0.680576, 6.245458, 6.216233], [0.762788, 9.232358, 5.309695]]}, "relaxed_by_dft_angstrom": {"symbols": ["Mo", "Mo", "Mo", "Mo", "Mo", "Mo", "Mo", "Mo", "Mo", "Mo", "Mo", "Mo", "Mo", "Mo", "Mo", "Mo", "Mo", "Mo", "Mo", "Mo", "Mo", "Mo", "Mo", "Mo", "Mo", "Mo", "Mo", "Mo", "Mo", "Mo", "Mo", "Mo", "Mo", "Mo", "Mo", "Mo", "Mo", "Mo", "Mo", "Mo", "Mo", "Mo", "Mo", "Mo", "Mo", "Mo", "Mo", "Mo", "Mo", "Mo", "Mo", "Mo", "Mo", "Mo", "Mo", "Mo", "Mo", "Mo", "Mo", "Mo", "Mo", "Mo", "Mo", "Mo", "Mo", "Mo", "Mo", "Mo", "Mo", "Mo", "Mo", "Mo", "Mo", "Mo", "Mo", "Mo", "Mo", "Mo", "Mo", "Mo", "Mo", "Mo", "Mo", "Mo", "Mo", "Mo", "Mo", "Mo", "Mo", "Mo", "Mo", "Mo", "Mo", "Mo", "Mo", "Mo", "Mo", "Mo", "Mo", "Mo", "Mo", "Mo", "Mo", "Mo", "Mo", "Mo", "Mo", "Mo"], "cell": [[9.4533, 0.0, 0.0], [0.0, 9.964653, 0.0], [0.0, 0.0, 18.447028]], "positions": [[1.545399, 3.231397, 14.525687], [3.215386, 1.236383, 15.444027], [3.210681, 4.246553, 16.451432], [1.638104, 2.239576, 17.453276], [0.062554, 0.259628, 18.428683], [3.210681, 3.234977, 0.983498], [1.639836, 1.262821, 1.990903], [1.545399, 4.250133, 2.909244], [3.5426, 2.216938, 4.105708], [1.96705, 0.282266, 13.329222], [2.388701, 3.231397, 12.132758], [0.718713, 1.236383, 11.214417], [3.874518, 4.246553, 10.207012], [2.295996, 2.239576, 9.205169], [0.720446, 0.259628, 8.229762], [3.874518, 3.234977, 7.227918], [2.294263, 1.262821, 6.220513], [2.388701, 4.250133, 5.302173], [3.120949, 8.213724, 14.525687], [4.790936, 6.218709, 15.444027], [4.786231, 9.22888, 16.451432], [3.213654, 7.221902, 17.453276], [1.638104, 5.241955, 18.428683], [4.786231, 8.217304, 0.983498], [3.215386, 6.245147, 1.990903], [3.120949, 9.23246, 2.909244], [5.11815, 7.199264, 4.105708], [3.5426, 5.264593, 13.329222], [3.964251, 8.213724, 12.132758], [2.294263, 6.218709, 11.214417], [5.450068, 9.22888, 10.207012], [3.871546, 7.221902, 9.205169], [2.295996, 5.241955, 8.229762], [5.450068, 8.217304, 7.227918], [3.869813, 6.245147, 6.220513], [3.964251, 9.23246, 5.302173], [4.696499, 3.231397, 14.525687], [6.366486, 1.236383, 15.444027], [6.361781, 4.246553, 16.451432], [4.789204, 2.239576, 17.453276], [3.213654, 0.259628, 18.428683], [6.361781, 3.234977, 0.983498], [4.790936, 1.262821, 1.990903], [4.696499, 4.250133, 2.909244], [6.6937, 2.216938, 4.105708], [5.11815, 0.282266, 13.329222], [5.539801, 3.231397, 12.132758], [3.869813, 1.236383, 11.214417], [7.025618, 4.246553, 10.207012], [5.447096, 2.239576, 9.205169], [3.871546, 0.259628, 8.229762], [7.025618, 3.234977, 7.227918], [5.445363, 1.262821, 6.220513], [5.539801, 4.250133, 5.302173], [6.272049, 8.213724, 14.525687], [7.942036, 6.218709, 15.444027], [7.937331, 9.22888, 16.451432], [6.364754, 7.221902, 17.453276], [4.789204, 5.241955, 18.428683], [7.937331, 8.217304, 0.983498], [6.366486, 6.245147, 1.990903], [6.272049, 9.23246, 2.909244], [8.26925, 7.199264, 4.105708], [6.6937, 5.264593, 13.329222], [7.115351, 8.213724, 12.132758], [5.445363, 6.218709, 11.214417], [8.601168, 9.22888, 10.207012], [7.022646, 7.221902, 9.205169], [5.447096, 5.241955, 8.229762], [8.601168, 8.217304, 7.227918], [7.020913, 6.245147, 6.220513], [7.115351, 9.23246, 5.302173], [7.847599, 3.231397, 14.525687], [0.064286, 1.236383, 15.444027], [0.059581, 4.246553, 16.451432], [7.940304, 2.239576, 17.453276], [6.364754, 0.259628, 18.428683], [0.059581, 3.234977, 0.983498], [7.942036, 1.262821, 1.990903], [7.847599, 4.250133, 2.909244], [0.3915, 2.216938, 4.105708], [8.26925, 0.282266, 13.329222], [8.690901, 3.231397, 12.132758], [7.020913, 1.236383, 11.214417], [0.723418, 4.246553, 10.207012], [8.598196, 2.239576, 9.205169], [7.022646, 0.259628, 8.229762], [0.723418, 3.234977, 7.227918], [8.596463, 1.262821, 6.220513], [8.690901, 4.250133, 5.302173], [-0.030151, 8.213724, 14.525687], [1.639836, 6.218709, 15.444027], [1.635131, 9.22888, 16.451432], [0.062554, 7.221902, 17.453276], [7.940304, 5.241955, 18.428683], [1.635131, 8.217304, 0.983498], [0.064286, 6.245147, 1.990903], [-0.030151, 9.23246, 2.909244], [1.96705, 7.199264, 4.105708], [0.3915, 5.264593, 13.329222], [0.813151, 8.213724, 12.132758], [8.596463, 6.218709, 11.214417], [2.298968, 9.22888, 10.207012], [0.720446, 7.221902, 9.205169], [8.598196, 5.241955, 8.229762], [2.298968, 8.217304, 7.227918], [0.718713, 6.245147, 6.220513], [0.813151, 9.23246, 5.302173]]}}, {"cell": "Σ5(310) tilt boundary with one La", "site": "in place of one Mo, 0.2 Å from site 1, 14 neighbours at 2.72–3.42 Å and the next at 4.04", "energy_from_the_grain_eV": -1.71, "k_mesh": [4, 3, 2], "energy_eV": -537774.2959948898, "stress_GPa": [[2.1468, -0.0, -0.0558], [-0.0, 0.6442, -0.0], [-0.0558, -0.0, -1.5828]], "total_site_moment_bohr_magnetons": 0.0, "start_made_by": "relaxation in the learned potential PET-OMat", "start_angstrom": {"symbols": ["Mo", "Mo", "Mo", "Mo", "Mo", "Mo", "Mo", "Mo", "Mo", "Mo", "Mo", "Mo", "Mo", "Mo", "Mo", "Mo", "Mo", "Mo", "Mo", "Mo", "Mo", "Mo", "Mo", "Mo", "Mo", "Mo", "Mo", "Mo", "Mo", "Mo", "Mo", "Mo", "Mo", "Mo", "Mo", "Mo", "Mo", "Mo", "Mo", "Mo", "Mo", "Mo", "Mo", "Mo", "La", "Mo", "Mo", "Mo", "Mo", "Mo", "Mo", "Mo", "Mo", "Mo", "Mo", "Mo", "Mo", "Mo", "Mo", "Mo", "Mo", "Mo", "Mo", "Mo", "Mo", "Mo", "Mo", "Mo", "Mo", "Mo", "Mo", "Mo", "Mo", "Mo", "Mo", "Mo", "Mo", "Mo", "Mo", "Mo", "Mo", "Mo", "Mo", "Mo", "Mo", "Mo", "Mo", "Mo", "Mo", "Mo", "Mo", "Mo", "Mo", "Mo", "Mo", "Mo", "Mo", "Mo", "Mo", "Mo", "Mo", "Mo", "Mo", "Mo", "Mo", "Mo", "Mo", "Mo"], "cell": [[9.4533, 0.0, 0.0], [0.0, 9.964653, 0.0], [0.0, 0.0, 18.447028]], "positions": [[1.546328, 3.240222, 14.525489], [3.215523, 1.242374, 15.443911], [3.209203, 4.258472, 16.444245], [1.639835, 2.249177, 17.44291], [0.063947, 0.265939, 18.416346], [3.207354, 3.249167, 0.969433], [1.633328, 1.27234, 1.980613], [1.545483, 4.265054, 2.907644], [3.451157, 2.215728, 4.086625], [1.968191, 0.293574, 13.334997], [2.390055, 3.240222, 12.144506], [0.720859, 1.242374, 11.226083], [3.876336, 4.258393, 10.2271], [2.296549, 2.249177, 9.227085], [0.721049, 0.268936, 8.235515], [3.861367, 3.25709, 7.261312], [2.303054, 1.27234, 6.242353], [2.3909, 4.265054, 5.315323], [3.12103, 8.221766, 14.531051], [4.791159, 6.227187, 15.438792], [4.784159, 9.234412, 16.444919], [3.21204, 7.230691, 17.45252], [1.639647, 5.252983, 18.422274], [4.783399, 8.199253, 0.966555], [3.213296, 6.241554, 1.994007], [3.126971, 9.228249, 2.917266], [5.103171, 7.174167, 4.105386], [3.541819, 5.276933, 13.33331], [3.961981, 8.221419, 12.140246], [2.293757, 6.227092, 11.22783], [5.452242, 9.234772, 10.22805], [3.869327, 7.232537, 9.220596], [2.296736, 5.252983, 8.247721], [5.446135, 8.201589, 7.259346], [3.873876, 6.253471, 6.237816], [3.986197, 9.247751, 5.303949], [4.69102, 3.239891, 14.522747], [6.368675, 1.244519, 15.429502], [6.360783, 4.256577, 16.437341], [4.788414, 2.252516, 17.421045], [3.215334, 0.268936, 18.43448], [6.353975, 3.252283, 0.932931], [4.744385, 1.234235, 1.90224], [4.660667, 4.272679, 2.907233], [6.694841, 1.997442, 4.111483], [5.1167, 0.286722, 13.332783], [5.542404, 3.241705, 12.15252], [3.867343, 1.244025, 11.231596], [7.028899, 4.256577, 10.232653], [5.449399, 2.256979, 9.262957], [3.872437, 0.265939, 8.253649], [7.035706, 3.252283, 7.290035], [5.418119, 1.26174, 6.39311], [5.480932, 4.302245, 5.35997], [6.271437, 8.218879, 14.52542], [7.946706, 6.228894, 15.436664], [7.937439, 9.234772, 16.441944], [6.3659, 7.222076, 17.44157], [4.785838, 5.24692, 18.413543], [7.943547, 8.201589, 0.96362], [6.362564, 6.228936, 1.977167], [6.285429, 9.12213, 2.87054], [8.286512, 7.174167, 4.117581], [6.694841, 5.278017, 13.334997], [7.118246, 8.218879, 12.144575], [5.442976, 6.228894, 11.23333], [8.605523, 9.234412, 10.225075], [7.023783, 7.222076, 9.228425], [5.447582, 5.248686, 8.264551], [8.606282, 8.199253, 7.256411], [7.027118, 6.228936, 6.245799], [7.104254, 9.12213, 5.352427], [7.84728, 3.241705, 14.517475], [0.069039, 1.244025, 15.438398], [0.060045, 4.258393, 16.442894], [7.940285, 2.256979, 17.407038], [6.355377, 0.254059, 18.392959], [0.075014, 3.25709, 0.961654], [7.971563, 1.26174, 1.829856], [7.908751, 4.302245, 2.862997], [0.485225, 2.215728, 4.136342], [8.272982, 0.286722, 13.337212], [8.698664, 3.239891, 12.147248], [7.021008, 1.244519, 11.240492], [0.727178, 4.258472, 10.225749], [8.601269, 2.252516, 9.24895], [7.034306, 0.254059, 8.277036], [0.729027, 3.249167, 7.253533], [8.645298, 1.234235, 6.320726], [8.729016, 4.272679, 5.315734], [-0.025598, 8.221419, 14.529749], [1.642625, 6.227092, 15.442164], [1.636924, 9.232838, 16.436435], [0.067056, 7.232537, 17.449399], [7.942101, 5.248686, 18.405444], [1.635771, 8.238489, 0.982637], [0.062507, 6.253471, 1.98515], [-0.049814, 9.247751, 2.919018], [1.968191, 7.206303, 4.111483], [0.394564, 5.276933, 13.336685], [0.815354, 8.221766, 12.138944], [8.598524, 6.227187, 11.231202], [2.299457, 9.232838, 10.233559], [0.724343, 7.230691, 9.217475], [8.603846, 5.24692, 8.256452], [2.300611, 8.238489, 7.240329], [0.723086, 6.241554, 6.228959], [0.809412, 9.228249, 5.305701]]}, "relaxed_by_dft_angstrom": {"symbols": ["Mo", "Mo", "Mo", "Mo", "Mo", "Mo", "Mo", "Mo", "Mo", "Mo", "Mo", "Mo", "Mo", "Mo", "Mo", "Mo", "Mo", "Mo", "Mo", "Mo", "Mo", "Mo", "Mo", "Mo", "Mo", "Mo", "Mo", "Mo", "Mo", "Mo", "Mo", "Mo", "Mo", "Mo", "Mo", "Mo", "Mo", "Mo", "Mo", "Mo", "Mo", "Mo", "Mo", "Mo", "La", "Mo", "Mo", "Mo", "Mo", "Mo", "Mo", "Mo", "Mo", "Mo", "Mo", "Mo", "Mo", "Mo", "Mo", "Mo", "Mo", "Mo", "Mo", "Mo", "Mo", "Mo", "Mo", "Mo", "Mo", "Mo", "Mo", "Mo", "Mo", "Mo", "Mo", "Mo", "Mo", "Mo", "Mo", "Mo", "Mo", "Mo", "Mo", "Mo", "Mo", "Mo", "Mo", "Mo", "Mo", "Mo", "Mo", "Mo", "Mo", "Mo", "Mo", "Mo", "Mo", "Mo", "Mo", "Mo", "Mo", "Mo", "Mo", "Mo", "Mo", "Mo", "Mo", "Mo"], "cell": [[9.4533, 0.0, 0.0], [0.0, 9.964653, 0.0], [0.0, 0.0, 18.447028]], "positions": [[1.536102, 3.241858, 14.519253], [3.213263, 1.240591, 15.443019], [3.201272, 4.256665, 16.439744], [1.630792, 2.252129, 17.438032], [0.054592, 0.267303, 18.415882], [3.194181, 3.247455, 0.965749], [1.629075, 1.274957, 1.968067], [1.541444, 4.263388, 2.908275], [3.428027, 2.197001, 4.083468], [1.968191, 0.291709, 13.334997], [2.40028, 3.241858, 12.150742], [0.72312, 1.240591, 11.226975], [3.882856, 4.256421, 10.230725], [2.305591, 2.252129, 9.231963], [0.728178, 0.268641, 8.243159], [3.881422, 3.255904, 7.257468], [2.307308, 1.274957, 6.2549], [2.394939, 4.263388, 5.314692], [3.112511, 8.22178, 14.529717], [4.789183, 6.225504, 15.440139], [4.778921, 9.233074, 16.440339], [3.205704, 7.228761, 17.452477], [1.632562, 5.249729, 18.423353], [4.779295, 8.195095, 0.967438], [3.212952, 6.241598, 1.992474], [3.13162, 9.233383, 2.915318], [5.098438, 7.195578, 4.106407], [3.542395, 5.281953, 13.333875], [3.968676, 8.221073, 12.142598], [2.294975, 6.225413, 11.227905], [5.459249, 9.233464, 10.231057], [3.87787, 7.229866, 9.218463], [2.303821, 5.249729, 8.246642], [5.453389, 8.20247, 7.254484], [3.876606, 6.247634, 6.232031], [3.975154, 9.26058, 5.302471], [4.682338, 3.240493, 14.516655], [6.367835, 1.242762, 15.425986], [6.353779, 4.255038, 16.432646], [4.783867, 2.25327, 17.417585], [3.208204, 0.268641, 18.426835], [6.333662, 3.248515, 0.937489], [4.747056, 1.234395, 1.890662], [4.659632, 4.271534, 2.908296], [6.694841, 2.031351, 4.111483], [5.117239, 0.283378, 13.330677], [5.548931, 3.242729, 12.154338], [3.867942, 1.241231, 11.232084], [7.035904, 4.255038, 10.237349], [5.458201, 2.256224, 9.260055], [3.881791, 0.267303, 8.254113], [7.056021, 3.248515, 7.285478], [5.433688, 1.25455, 6.3888], [5.475945, 4.30979, 5.362128], [6.264535, 8.215293, 14.522852], [7.945616, 6.226577, 15.436561], [7.930434, 9.233464, 16.438937], [6.35922, 7.219783, 17.441187], [4.78295, 5.245512, 18.412814], [7.936294, 8.20247, 0.968482], [6.361908, 6.232257, 1.984193], [6.284007, 9.135985, 2.867744], [8.291245, 7.195578, 4.11656], [6.694841, 5.275667, 13.334997], [7.125148, 8.215293, 12.147142], [5.444066, 6.226577, 11.233433], [8.610762, 9.233074, 10.229656], [7.030463, 7.219783, 9.228807], [5.45431, 5.249182, 8.265328], [8.610388, 8.195095, 7.255529], [7.027775, 6.232257, 6.238773], [7.105675, 9.135985, 5.355222], [7.840752, 3.242729, 14.515657], [0.068441, 1.241231, 15.437911], [0.053527, 4.256421, 16.43927], [7.931481, 2.256224, 17.40994], [6.350007, 0.247637, 18.386689], [0.054961, 3.255904, 0.965498], [7.955994, 1.25455, 1.834166], [7.913737, 4.30979, 2.860838], [0.508356, 2.197001, 4.139498], [8.272443, 0.283378, 13.339317], [8.707344, 3.240493, 12.15334], [7.021847, 1.242762, 11.244009], [0.735111, 4.256665, 10.23025], [8.605816, 2.25327, 9.25241], [7.039675, 0.247637, 8.283306], [0.742202, 3.247455, 7.257217], [8.642627, 1.234395, 6.332305], [8.730051, 4.271534, 5.31467], [-0.032294, 8.221073, 14.527397], [1.641408, 6.225413, 15.44209], [1.630367, 9.233103, 16.434767], [0.058512, 7.229866, 17.451532], [7.935373, 5.249182, 18.404666], [1.628674, 8.231193, 0.983223], [0.059777, 6.247634, 1.990935], [-0.038772, 9.26058, 2.920496], [1.968191, 7.210687, 4.111483], [0.393987, 5.281953, 13.33612], [0.823871, 8.22178, 12.140278], [8.600499, 6.225504, 11.229856], [2.306016, 9.233103, 10.235228], [0.730679, 7.228761, 9.217517], [8.606732, 5.245512, 8.257181], [2.307709, 8.231193, 7.239743], [0.723431, 6.241598, 6.230492], [0.804762, 9.233383, 5.307648]]}}, {"cell": "Σ5(310) tilt boundary with one La", "site": "in place of one Mo, 0.3 Å from site 2, with like sites only 2.54 Å apart, 13 neighbours at 2.50–3.40 Å and the next at 3.66", "energy_from_the_grain_eV": -1.252, "k_mesh": [4, 3, 2], "energy_eV": -537773.8473192698, "stress_GPa": [[2.1304, -0.1519, 0.3235], [-0.1519, 0.7163, 0.5225], [0.3235, 0.5225, -1.41]], "total_site_moment_bohr_magnetons": 0.0, "start_made_by": "relaxation in the learned potential PET-OMat", "start_angstrom": {"symbols": ["Mo", "Mo", "Mo", "Mo", "Mo", "Mo", "Mo", "Mo", "Mo", "Mo", "Mo", "Mo", "Mo", "Mo", "Mo", "Mo", "Mo", "Mo", "Mo", "Mo", "Mo", "Mo", "Mo", "Mo", "Mo", "Mo", "Mo", "Mo", "Mo", "Mo", "Mo", "Mo", "Mo", "Mo", "Mo", "Mo", "Mo", "Mo", "Mo", "Mo", "Mo", "Mo", "Mo", "Mo", "Mo", "Mo", "Mo", "Mo", "Mo", "Mo", "Mo", "Mo", "Mo", "Mo", "Mo", "Mo", "Mo", "Mo", "Mo", "Mo", "Mo", "La", "Mo", "Mo", "Mo", "Mo", "Mo", "Mo", "Mo", "Mo", "Mo", "Mo", "Mo", "Mo", "Mo", "Mo", "Mo", "Mo", "Mo", "Mo", "Mo", "Mo", "Mo", "Mo", "Mo", "Mo", "Mo", "Mo", "Mo", "Mo", "Mo", "Mo", "Mo", "Mo", "Mo", "Mo", "Mo", "Mo", "Mo", "Mo", "Mo", "Mo", "Mo", "Mo", "Mo", "Mo", "Mo", "Mo"], "cell": [[9.4533, 0.0, 0.0], [0.0, 9.964653, 0.0], [0.0, 0.0, 18.447028]], "positions": [[1.555463, 3.249167, 14.522393], [3.222657, 1.26106, 15.424899], [3.219367, 4.280013, 16.445325], [1.649044, 2.271632, 17.430321], [0.076253, 0.293718, 18.399836], [3.226777, 3.269761, 0.966363], [1.657419, 1.306504, 1.960531], [1.563589, 4.263113, 2.910003], [3.570315, 2.169073, 4.114628], [1.967391, 0.28595, 13.326081], [2.386981, 3.221056, 12.137645], [0.711747, 1.22095, 11.218003], [3.86823, 4.224547, 10.218814], [2.2856, 2.214618, 9.210307], [0.709805, 0.238156, 8.237856], [3.859303, 3.201647, 7.242976], [2.276584, 1.227056, 6.210407], [2.385731, 4.211713, 5.306473], [3.130255, 8.230517, 14.533799], [4.797448, 6.241711, 15.438437], [4.793385, 9.260658, 16.426846], [3.229418, 7.251632, 17.457757], [1.649039, 5.287725, 18.41506], [4.768626, 8.24161, 0.931523], [3.235407, 6.267403, 1.996603], [3.029027, 9.25424, 2.94152], [5.105068, 7.057773, 4.188294], [3.540862, 5.273222, 13.333818], [3.960664, 8.204049, 12.146637], [2.28373, 6.203726, 11.220403], [5.442249, 9.213664, 10.230088], [3.857698, 7.195384, 9.237022], [2.286635, 5.21049, 8.24538], [5.416053, 8.174908, 7.298694], [3.857869, 6.207759, 6.256395], [3.89416, 9.164824, 5.362791], [4.703291, 3.255806, 14.515286], [6.374256, 1.260513, 15.427726], [6.371922, 4.277133, 16.437654], [4.799248, 2.281768, 17.405265], [3.213831, 0.287717, 18.400541], [6.385149, 3.293142, 0.953852], [4.758016, 1.370943, 1.861344], [4.712544, 4.267736, 2.914613], [6.732079, 2.36449, 4.151154], [5.117411, 0.287372, 13.325489], [5.537559, 3.220349, 12.135887], [3.859486, 1.223775, 11.220987], [7.022764, 4.224371, 10.220643], [5.438332, 2.214784, 9.213709], [3.857866, 0.237092, 8.249341], [7.017837, 3.201522, 7.251752], [5.421268, 1.243793, 6.22406], [5.509281, 4.234971, 5.334613], [6.280106, 8.230919, 14.524723], [7.946995, 6.241803, 15.436177], [7.944819, 9.2605, 16.427666], [6.376575, 7.251923, 17.440886], [4.802555, 5.265721, 18.421251], [7.975037, 8.238014, 0.937805], [6.383368, 6.257662, 1.971638], [6.23007, 9.442136, 3.127457], [8.339882, 7.144062, 4.155538], [6.69546, 5.269026, 13.329777], [7.115525, 8.201953, 12.143369], [5.433868, 6.20397, 11.229851], [8.597098, 9.210659, 10.223962], [7.015111, 7.192257, 9.239297], [5.440583, 5.208881, 8.256516], [8.597793, 8.177279, 7.278946], [7.019864, 6.189552, 6.258015], [7.067627, 9.133226, 5.512554], [7.858482, 3.253087, 14.517131], [0.071764, 1.260709, 15.423337], [0.071523, 4.280481, 16.44436], [7.955051, 2.27888, 17.415268], [6.377566, 0.295524, 18.391053], [0.080538, 3.265781, 0.96917], [8.013557, 1.372446, 1.917803], [7.88131, 4.303701, 2.899883], [0.410703, 2.196108, 4.110037], [8.272573, 0.282089, 13.326627], [8.691201, 3.216544, 12.135334], [7.013126, 1.224565, 11.229143], [0.71947, 4.222048, 10.214301], [8.589389, 2.214947, 9.213206], [7.011702, 0.241368, 8.2724], [0.713428, 3.2038, 7.232527], [8.584338, 1.236128, 6.228667], [8.68623, 4.233625, 5.316714], [-0.01804, 8.227067, 14.536082], [1.647572, 6.237657, 15.418158], [1.642538, 9.253384, 16.443277], [0.065522, 7.255889, 17.463813], [7.950041, 5.266695, 18.414682], [1.652618, 8.243999, 0.97153], [0.086724, 6.267227, 1.986011], [0.076413, 9.258029, 2.867018], [1.977727, 7.164071, 4.126889], [0.393164, 5.267152, 13.332231], [0.813483, 8.202757, 12.146753], [8.588806, 6.202197, 11.225779], [2.290505, 9.210776, 10.2211], [0.718236, 7.192212, 9.233865], [8.594363, 5.210502, 8.24713], [2.275494, 8.187144, 7.248954], [0.713218, 6.207888, 6.235958], [0.769122, 9.194501, 5.312649]]}, "relaxed_by_dft_angstrom": {"symbols": ["Mo", "Mo", "Mo", "Mo", "Mo", "Mo", "Mo", "Mo", "Mo", "Mo", "Mo", "Mo", "Mo", "Mo", "Mo", "Mo", "Mo", "Mo", "Mo", "Mo", "Mo", "Mo", "Mo", "Mo", "Mo", "Mo", "Mo", "Mo", "Mo", "Mo", "Mo", "Mo", "Mo", "Mo", "Mo", "Mo", "Mo", "Mo", "Mo", "Mo", "Mo", "Mo", "Mo", "Mo", "Mo", "Mo", "Mo", "Mo", "Mo", "Mo", "Mo", "Mo", "Mo", "Mo", "Mo", "Mo", "Mo", "Mo", "Mo", "Mo", "Mo", "La", "Mo", "Mo", "Mo", "Mo", "Mo", "Mo", "Mo", "Mo", "Mo", "Mo", "Mo", "Mo", "Mo", "Mo", "Mo", "Mo", "Mo", "Mo", "Mo", "Mo", "Mo", "Mo", "Mo", "Mo", "Mo", "Mo", "Mo", "Mo", "Mo", "Mo", "Mo", "Mo", "Mo", "Mo", "Mo", "Mo", "Mo", "Mo", "Mo", "Mo", "Mo", "Mo", "Mo", "Mo", "Mo", "Mo"], "cell": [[9.4533, 0.0, 0.0], [0.0, 9.964653, 0.0], [0.0, 0.0, 18.447028]], "positions": [[1.558114, 3.253086, 14.520615], [3.225396, 1.268586, 15.422267], [3.221259, 4.28435, 16.446014], [1.655483, 2.271955, 17.428891], [0.08908, 0.29601, 18.38955], [3.228127, 3.273691, 0.974306], [1.674137, 1.314838, 1.956186], [1.563516, 4.273836, 2.913982], [3.583305, 2.169992, 4.107947], [1.962539, 0.289041, 13.321736], [2.38177, 3.224602, 12.140073], [0.701992, 1.218392, 11.217655], [3.864001, 4.220545, 10.221443], [2.279654, 2.206586, 9.214592], [0.700171, 0.233965, 8.239561], [3.852366, 3.198358, 7.2461], [2.268084, 1.219261, 6.215817], [2.3798, 4.206048, 5.304492], [3.133568, 8.237267, 14.537629], [4.803424, 6.246975, 15.439268], [4.796231, 9.267398, 16.421723], [3.237036, 7.256799, 17.455715], [1.657957, 5.288653, 18.411816], [4.774776, 8.251024, 0.934112], [3.241675, 6.273131, 1.987977], [3.043452, 9.24761, 2.948606], [5.107162, 7.05392, 4.195498], [3.533008, 5.277978, 13.333944], [3.966687, 8.198593, 12.154955], [2.276938, 6.196548, 11.216253], [5.438359, 9.211264, 10.234616], [3.849858, 7.191507, 9.238831], [2.278066, 5.202885, 8.246005], [5.40986, 8.1697, 7.29939], [3.852659, 6.197843, 6.25748], [3.867227, 9.150231, 5.373263], [4.705963, 3.262222, 14.514673], [6.377991, 1.268967, 15.422063], [6.374065, 4.27988, 16.435292], [4.805735, 2.282623, 17.408039], [3.224587, 0.292841, 18.402383], [6.384676, 3.296521, 0.957337], [4.780103, 1.3816, 1.87625], [4.725682, 4.270796, 2.91327], [6.741496, 2.34693, 4.150686], [5.111605, 0.291705, 13.325365], [5.533313, 3.221084, 12.137195], [3.849728, 1.219712, 11.226463], [7.018266, 4.220185, 10.22225], [5.431879, 2.211317, 9.219074], [3.850924, 0.232695, 8.255125], [7.012246, 3.194907, 7.251653], [5.406084, 1.243171, 6.235901], [5.500172, 4.231775, 5.340601], [6.280594, 8.236168, 14.519684], [7.95088, 6.248826, 15.435667], [7.945505, 9.269252, 16.420995], [6.383449, 7.256045, 17.436278], [4.809096, 5.270927, 18.420595], [7.981549, 8.24748, 0.927037], [6.398092, 6.278428, 1.960282], [6.286957, 9.463781, 3.139359], [8.372325, 7.133496, 4.156466], [6.686019, 5.269875, 13.331792], [7.117628, 8.198753, 12.14605], [5.426923, 6.19949, 11.227687], [8.594232, 9.20431, 10.228622], [7.008653, 7.189561, 9.235989], [5.435478, 5.206996, 8.259158], [8.58657, 8.172911, 7.27517], [7.013021, 6.183296, 6.258989], [7.008498, 9.125343, 5.50865], [7.860017, 3.260605, 14.517084], [0.077795, 1.26696, 15.417649], [0.073621, 4.282481, 16.447708], [7.957449, 2.281791, 17.415046], [6.392346, 0.293614, 18.389704], [0.079718, 3.270268, 0.970581], [8.03067, 1.376334, 1.904776], [7.874316, 4.323283, 2.903553], [0.413479, 2.196587, 4.112202], [8.268737, 0.281481, 13.32517], [8.687515, 3.215037, 12.135092], [7.004184, 1.220704, 11.228557], [0.713863, 4.218385, 10.214655], [8.584228, 2.207559, 9.212123], [7.003561, 0.23638, 8.270264], [0.70627, 3.195659, 7.228154], [8.573756, 1.218451, 6.2088], [8.669099, 4.22696, 5.318133], [-0.01816, 8.231347, 14.536296], [1.652574, 6.245048, 15.412019], [1.646674, 9.259598, 16.441218], [0.076392, 7.256369, 17.455729], [7.954865, 5.271349, 18.411322], [1.661557, 8.248079, 0.962311], [0.096752, 6.275881, 1.974392], [0.110519, 9.260996, 2.860407], [1.988947, 7.153714, 4.13872], [0.383201, 5.265318, 13.3309], [0.815103, 8.198769, 12.152212], [8.581314, 6.194572, 11.222253], [2.287452, 9.205017, 10.229725], [0.709279, 7.188785, 9.233462], [8.587995, 5.204065, 8.246984], [2.268103, 8.183316, 7.259185], [0.708847, 6.199378, 6.238808], [0.745022, 9.18835, 5.316521]]}}, {"cell": "clean Σ5(210) tilt boundary", "k_mesh": [4, 5, 2], "energy_eV": -417259.3642981963, "stress_GPa": [[2.1112, -0.0, -0.0], [-0.0, 2.8849, 0.6803], [-0.0, 0.6803, 0.0646]], "total_site_moment_bohr_magnetons": 0.0, "start_made_by": "relaxation in the learned potential PET-OMat", "start_angstrom": {"symbols": ["Mo", "Mo", "Mo", "Mo", "Mo", "Mo", "Mo", "Mo", "Mo", "Mo", "Mo", "Mo", "Mo", "Mo", "Mo", "Mo", "Mo", "Mo", "Mo", "Mo", "Mo", "Mo", "Mo", "Mo", "Mo", "Mo", "Mo", "Mo", "Mo", "Mo", "Mo", "Mo", "Mo", "Mo", "Mo", "Mo", "Mo", "Mo", "Mo", "Mo", "Mo", "Mo", "Mo", "Mo", "Mo", "Mo", "Mo", "Mo", "Mo", "Mo", "Mo", "Mo", "Mo", "Mo", "Mo", "Mo", "Mo", "Mo", "Mo", "Mo", "Mo", "Mo", "Mo", "Mo", "Mo", "Mo", "Mo", "Mo", "Mo", "Mo", "Mo", "Mo", "Mo", "Mo", "Mo", "Mo", "Mo", "Mo", "Mo", "Mo", "Mo", "Mo", "Mo", "Mo"], "cell": [[9.4533, 0.0, 0.0], [0.0, 7.046074, -0.0], [0.0, -3.053299, 20.233088]], "positions": [[2.997783, 3.640136, 15.778866], [1.420515, 1.489416, 16.31053], [2.972782, -0.55738, 17.06934], [1.408091, 4.330616, 17.81642], [2.986838, 2.212335, 18.487894], [1.411616, 0.116367, 19.184777], [2.984653, -1.9943, 19.892651], [1.409103, 5.977842, 0.371061], [2.987166, 3.867176, 1.078935], [1.411288, 1.771207, 1.775817], [2.983641, -0.347074, 2.447291], [1.397232, 4.540922, 3.194372], [2.996065, 2.494126, 3.953182], [1.422233, 0.343406, 4.484846], [1.345103, -1.209489, 15.034734], [1.476311, 3.193314, 13.77445], [9.368434, 0.974636, 13.608447], [1.586668, -1.137845, 12.573951], [9.403434, 3.758377, 11.776877], [1.529087, 1.619054, 11.233586], [9.423526, -0.430827, 10.546249], [1.545776, 4.414369, 9.717463], [9.406837, 2.364488, 9.030125], [1.525684, 0.225165, 8.486834], [0.011118, 5.121387, 7.689761], [1.490684, 3.008906, 6.655264], [9.354061, 0.790228, 6.489261], [2.920653, 5.193031, 5.228978], [6.148883, 3.640136, 15.778866], [4.571615, 1.489416, 16.31053], [6.123882, -0.55738, 17.06934], [4.559191, 4.330616, 17.81642], [6.137938, 2.212335, 18.487894], [4.562716, 0.116367, 19.184777], [6.135753, -1.9943, 19.892651], [4.560203, 5.977842, 0.371061], [6.138266, 3.867176, 1.078935], [4.562388, 1.771207, 1.775817], [6.134741, -0.347074, 2.447291], [4.548332, 4.540922, 3.194372], [6.147165, 2.494126, 3.953182], [4.573333, 0.343406, 4.484846], [4.496203, -1.209489, 15.034734], [4.627411, 3.193314, 13.77445], [3.066234, 0.974636, 13.608447], [4.737768, -1.137845, 12.573951], [3.101234, 3.758377, 11.776877], [4.680187, 1.619054, 11.233586], [3.121326, -0.430827, 10.546249], [4.696876, 4.414369, 9.717463], [3.104637, 2.364488, 9.030125], [4.676784, 0.225165, 8.486834], [3.162218, 5.121387, 7.689761], [4.641784, 3.008906, 6.655264], [3.051861, 0.790228, 6.489261], [6.071753, 5.193031, 5.228978], [9.299983, 3.640136, 15.778866], [7.722715, 1.489416, 16.31053], [9.274982, -0.55738, 17.06934], [7.710291, 4.330616, 17.81642], [9.289038, 2.212335, 18.487894], [7.713816, 0.116367, 19.184777], [9.286853, -1.9943, 19.892651], [7.711303, 5.977842, 0.371061], [9.289366, 3.867176, 1.078935], [7.713488, 1.771207, 1.775817], [9.285841, -0.347074, 2.447291], [7.699432, 4.540922, 3.194372], [9.298265, 2.494126, 3.953182], [7.724433, 0.343406, 4.484846], [7.647303, -1.209489, 15.034734], [7.778511, 3.193314, 13.77445], [6.217334, 0.974636, 13.608447], [7.888868, -1.137845, 12.573951], [6.252334, 3.758377, 11.776877], [7.831287, 1.619054, 11.233586], [6.272426, -0.430827, 10.546249], [7.847976, 4.414369, 9.717463], [6.255737, 2.364488, 9.030125], [7.827884, 0.225165, 8.486834], [6.313318, 5.121387, 7.689761], [7.792884, 3.008906, 6.655264], [6.202961, 0.790228, 6.489261], [9.222853, 5.193031, 5.228978]]}, "relaxed_by_dft_angstrom": {"symbols": ["Mo", "Mo", "Mo", "Mo", "Mo", "Mo", "Mo", "Mo", "Mo", "Mo", "Mo", "Mo", "Mo", "Mo", "Mo", "Mo", "Mo", "Mo", "Mo", "Mo", "Mo", "Mo", "Mo", "Mo", "Mo", "Mo", "Mo", "Mo", "Mo", "Mo", "Mo", "Mo", "Mo", "Mo", "Mo", "Mo", "Mo", "Mo", "Mo", "Mo", "Mo", "Mo", "Mo", "Mo", "Mo", "Mo", "Mo", "Mo", "Mo", "Mo", "Mo", "Mo", "Mo", "Mo", "Mo", "Mo", "Mo", "Mo", "Mo", "Mo", "Mo", "Mo", "Mo", "Mo", "Mo", "Mo", "Mo", "Mo", "Mo", "Mo", "Mo", "Mo", "Mo", "Mo", "Mo", "Mo", "Mo", "Mo", "Mo", "Mo", "Mo", "Mo", "Mo", "Mo"], "cell": [[9.4533, 0.0, 0.0], [0.0, 7.046074, 0.0], [0.0, -3.053299, 20.233088]], "positions": [[2.954539, 3.603822, 15.80185], [1.395892, 1.450351, 16.31299], [2.915157, -0.58458, 17.067866], [1.364966, 4.325785, 17.814678], [2.950247, 2.198098, 18.488725], [1.375812, 0.106427, 19.184645], [2.944017, -1.994581, 19.902513], [1.368467, 5.978123, 0.361198], [2.951362, 3.877115, 1.079066], [1.374697, 1.785444, 1.774987], [2.940516, -0.342243, 2.449033], [1.339607, 4.568123, 3.195846], [2.971442, 2.533191, 3.950722], [1.378989, 0.37972, 4.461862], [1.226199, -1.214053, 15.004457], [1.498674, 3.257589, 13.785637], [9.393061, 1.011698, 13.588055], [1.709827, -1.13447, 12.574357], [9.481789, 3.753177, 11.771745], [1.596245, 1.622353, 11.228971], [9.508416, -0.436899, 10.548384], [1.630666, 4.420441, 9.715327], [9.473995, 2.361189, 9.034741], [1.604039, 0.230365, 8.491966], [0.134277, 5.118012, 7.689355], [1.515311, 2.971844, 6.675657], [9.376424, 0.725953, 6.478075], [2.801749, 5.197595, 5.259254], [6.105639, 3.603822, 15.80185], [4.546992, 1.450351, 16.31299], [6.066257, -0.58458, 17.067866], [4.516066, 4.325785, 17.814678], [6.101347, 2.198098, 18.488725], [4.526912, 0.106427, 19.184645], [6.095117, -1.994581, 19.902513], [4.519567, 5.978123, 0.361198], [6.102462, 3.877115, 1.079066], [4.525797, 1.785444, 1.774987], [6.091616, -0.342243, 2.449033], [4.490707, 4.568123, 3.195846], [6.122542, 2.533191, 3.950722], [4.530089, 0.37972, 4.461862], [4.377299, -1.214053, 15.004457], [4.649774, 3.257589, 13.785637], [3.090861, 1.011698, 13.588055], [4.860927, -1.13447, 12.574357], [3.179589, 3.753177, 11.771745], [4.747345, 1.622353, 11.228971], [3.206216, -0.436899, 10.548384], [4.781766, 4.420441, 9.715327], [3.171795, 2.361189, 9.034741], [4.755139, 0.230365, 8.491966], [3.285377, 5.118012, 7.689355], [4.666411, 2.971844, 6.675657], [3.074224, 0.725953, 6.478075], [5.952849, 5.197595, 5.259254], [9.256739, 3.603822, 15.80185], [7.698092, 1.450351, 16.31299], [9.217357, -0.58458, 17.067866], [7.667166, 4.325785, 17.814678], [9.252447, 2.198098, 18.488725], [7.678012, 0.106427, 19.184645], [9.246217, -1.994581, 19.902513], [7.670667, 5.978123, 0.361198], [9.253562, 3.877115, 1.079066], [7.676897, 1.785444, 1.774987], [9.242716, -0.342243, 2.449033], [7.641807, 4.568123, 3.195846], [9.273642, 2.533191, 3.950722], [7.681189, 0.37972, 4.461862], [7.528399, -1.214053, 15.004457], [7.800874, 3.257589, 13.785637], [6.241961, 1.011698, 13.588055], [8.012027, -1.13447, 12.574357], [6.330689, 3.753177, 11.771745], [7.898445, 1.622353, 11.228971], [6.357316, -0.436899, 10.548384], [7.932866, 4.420441, 9.715327], [6.322895, 2.361189, 9.034741], [7.906239, 0.230365, 8.491966], [6.436477, 5.118012, 7.689355], [7.817511, 2.971844, 6.675657], [6.225324, 0.725953, 6.478075], [9.103949, 5.197595, 5.259254]]}}, {"cell": "Σ5(210) tilt boundary with one La", "site": "in place of one Mo, 0.2 Å from site 3, 8 neighbours at 2.54–3.14 Å and the next at 3.34", "energy_from_the_grain_eV": -2.515, "k_mesh": [4, 5, 2], "energy_eV": -418555.64867926296, "stress_GPa": [[0.4358, -0.0561, 0.5572], [-0.0561, 0.5782, 1.1357], [0.5572, 1.1357, -3.5667]], "total_site_moment_bohr_magnetons": 0.0, "start_made_by": "relaxation in the learned potential PET-OMat", "start_angstrom": {"symbols": ["Mo", "Mo", "Mo", "Mo", "Mo", "Mo", "Mo", "Mo", "Mo", "Mo", "Mo", "Mo", "Mo", "Mo", "Mo", "Mo", "Mo", "Mo", "Mo", "Mo", "Mo", "Mo", "Mo", "Mo", "Mo", "Mo", "Mo", "Mo", "Mo", "Mo", "Mo", "Mo", "Mo", "Mo", "Mo", "Mo", "Mo", "Mo", "Mo", "Mo", "Mo", "Mo", "Mo", "Mo", "Mo", "Mo", "Mo", "Mo", "Mo", "Mo", "Mo", "Mo", "Mo", "Mo", "Mo", "La", "Mo", "Mo", "Mo", "Mo", "Mo", "Mo", "Mo", "Mo", "Mo", "Mo", "Mo", "Mo", "Mo", "Mo", "Mo", "Mo", "Mo", "Mo", "Mo", "Mo", "Mo", "Mo", "Mo", "Mo", "Mo", "Mo", "Mo", "Mo"], "cell": [[9.4533, 0.0, 0.0], [0.0, 7.046074, 0.0], [0.0, -3.053299, 20.233088]], "positions": [[2.973761, 3.682527, 15.783146], [1.415578, 1.518225, 16.309027], [2.947822, -0.501537, 17.043754], [1.394034, 4.407677, 17.788767], [2.976295, 2.286353, 18.468394], [1.405861, 0.192547, 19.140501], [2.973825, -1.89294, 19.867365], [1.400788, 6.090087, 0.301866], [2.987968, 3.972472, 1.044668], [1.407266, 1.896484, 1.745095], [2.972579, -0.23522, 2.406172], [1.386867, 4.701214, 3.052387], [3.025435, 2.637829, 3.973488], [1.408087, 0.513034, 4.413183], [1.287654, -1.198571, 15.008829], [1.486587, 3.16723, 13.807756], [9.365047, 0.911577, 13.571213], [1.641013, -1.244326, 12.575039], [9.460172, 3.636675, 11.810855], [1.551982, 1.50513, 11.252648], [9.46294, -0.553306, 10.56268], [1.575108, 4.299851, 9.741006], [9.435185, 2.223601, 9.069801], [1.560998, 0.093701, 8.486535], [0.00601, 4.983876, 7.690814], [1.492399, 2.878659, 6.756338], [9.350738, 0.568322, 6.46959], [2.648347, 5.17054, 5.242239], [6.123531, 3.687264, 15.774668], [4.562658, 1.522885, 16.319547], [6.102038, -0.502732, 17.046771], [4.543343, 4.41043, 17.781224], [6.129803, 2.29398, 18.45807], [4.55665, 0.198228, 19.146227], [6.126326, -1.903925, 19.86614], [4.550859, 6.088457, 0.302574], [6.133246, 3.975592, 0.998521], [4.559027, 1.882658, 1.713235], [6.127779, -0.264355, 2.397971], [4.501614, 4.684016, 3.056188], [6.153911, 2.587054, 3.79624], [4.526649, 0.525618, 4.388519], [4.446493, -1.188964, 14.996911], [4.623891, 3.179924, 13.813611], [3.071025, 0.909052, 13.565355], [4.778476, -1.249679, 12.571176], [3.122926, 3.637122, 11.810891], [4.700802, 1.502292, 11.28938], [3.150072, -0.553012, 10.564266], [4.705966, 4.30399, 9.812069], [3.123827, 2.223099, 9.074318], [4.712448, 0.11819, 8.516906], [3.225544, 4.988145, 7.713455], [4.572238, 2.838866, 6.909308], [3.088825, 0.579597, 6.470862], [6.019965, 5.16074, 5.4898], [9.274392, 3.679693, 15.783366], [7.720257, 1.521193, 16.318101], [9.256583, -0.501775, 17.044826], [7.697815, 4.40918, 17.781641], [9.283517, 2.285552, 18.469173], [7.707267, 0.197446, 19.146094], [9.278798, -1.893045, 19.86712], [7.703947, 6.087585, 0.302847], [9.27731, 3.971854, 1.046955], [7.708376, 1.880319, 1.713806], [9.281536, -0.235599, 2.404984], [7.71642, 4.679272, 3.056406], [9.28387, 2.633565, 3.975934], [7.740823, 0.519342, 4.392974], [7.58812, -1.190349, 14.999246], [7.799686, 3.180248, 13.81332], [6.213743, 0.937818, 14.009369], [7.959257, -1.245884, 12.57197], [6.291436, 3.636392, 11.840723], [7.860471, 1.503377, 11.288885], [6.307293, -0.537323, 10.616279], [7.898761, 4.303508, 9.81049], [6.279613, 2.221851, 9.151862], [7.865582, 0.120378, 8.519404], [6.346059, 5.019576, 7.992491], [7.872443, 2.84243, 6.900681], [6.224897, 0.827252, 6.494968], [9.402621, 5.174383, 5.216481]]}, "relaxed_by_dft_angstrom": {"symbols": ["Mo", "Mo", "Mo", "Mo", "Mo", "Mo", "Mo", "Mo", "Mo", "Mo", "Mo", "Mo", "Mo", "Mo", "Mo", "Mo", "Mo", "Mo", "Mo", "Mo", "Mo", "Mo", "Mo", "Mo", "Mo", "Mo", "Mo", "Mo", "Mo", "Mo", "Mo", "Mo", "Mo", "Mo", "Mo", "Mo", "Mo", "Mo", "Mo", "Mo", "Mo", "Mo", "Mo", "Mo", "Mo", "Mo", "Mo", "Mo", "Mo", "Mo", "Mo", "Mo", "Mo", "Mo", "Mo", "La", "Mo", "Mo", "Mo", "Mo", "Mo", "Mo", "Mo", "Mo", "Mo", "Mo", "Mo", "Mo", "Mo", "Mo", "Mo", "Mo", "Mo", "Mo", "Mo", "Mo", "Mo", "Mo", "Mo", "Mo", "Mo", "Mo", "Mo", "Mo"], "cell": [[9.4533, 0.0, 0.0], [0.0, 7.046074, 0.0], [0.0, -3.053299, 20.233088]], "positions": [[2.942548, 3.706931, 15.770312], [1.384986, 1.547285, 16.301298], [2.927821, -0.483821, 17.034772], [1.36752, 4.418785, 17.776911], [2.95493, 2.298544, 18.466548], [1.386307, 0.205953, 19.135057], [2.958912, -1.883326, 19.858226], [1.38477, 6.103088, 0.302496], [2.974879, 3.974605, 1.049949], [1.397875, 1.892818, 1.739624], [2.968142, -0.233958, 2.397678], [1.397907, 4.694756, 3.045697], [3.033083, 2.641667, 3.983569], [1.427268, 0.504054, 4.411022], [1.245528, -1.176272, 15.017561], [1.46911, 3.155082, 13.789431], [9.371848, 0.903651, 13.6101], [1.71327, -1.266116, 12.598766], [9.47476, 3.616008, 11.791893], [1.571088, 1.46489, 11.257869], [9.50047, -0.575083, 10.561603], [1.593596, 4.27169, 9.762762], [9.456243, 2.197022, 9.059418], [1.570882, 0.06157, 8.482044], [0.028022, 4.972742, 7.687427], [1.516845, 2.905112, 6.775079], [9.377889, 0.598526, 6.455388], [2.634373, 5.196071, 5.272697], [6.098969, 3.72968, 15.756597], [4.535495, 1.556211, 16.314051], [6.07783, -0.477698, 17.039317], [4.515354, 4.419632, 17.7722], [6.104079, 2.311878, 18.45228], [4.537904, 0.208991, 19.146934], [6.111172, -1.894624, 19.850706], [4.535595, 6.099719, 0.302351], [6.121911, 3.979507, 0.998344], [4.548109, 1.885144, 1.710989], [6.130185, -0.254227, 2.391982], [4.506195, 4.684838, 3.049543], [6.15053, 2.58827, 3.807576], [4.53704, 0.53242, 4.391095], [4.39605, -1.178296, 15.006699], [4.60846, 3.161494, 13.799645], [3.076574, 0.905489, 13.61672], [4.866717, -1.276858, 12.604622], [3.145797, 3.611596, 11.796896], [4.719498, 1.463545, 11.288026], [3.187528, -0.576263, 10.577707], [4.728854, 4.281162, 9.817371], [3.150716, 2.192806, 9.086021], [4.723894, 0.082282, 8.508136], [3.189818, 4.97228, 7.759004], [4.60065, 2.841191, 6.92522], [3.109606, 0.636269, 6.47132], [5.980666, 5.210476, 5.463999], [9.248582, 3.708822, 15.768386], [7.68565, 1.555477, 16.317493], [9.226395, -0.479236, 17.040033], [7.672366, 4.41979, 17.777843], [9.257213, 2.299613, 18.470172], [7.683673, 0.209432, 19.147406], [9.26603, -1.883298, 19.85724], [7.687521, 6.098458, 0.303247], [9.26249, 3.97628, 1.059764], [7.696418, 1.877954, 1.714858], [9.281922, -0.23609, 2.392097], [7.711656, 4.675551, 3.059112], [9.301316, 2.623754, 3.978035], [7.764536, 0.518941, 4.403796], [7.566975, -1.183504, 15.021982], [7.788369, 3.141234, 13.801274], [6.210031, 0.923488, 14.02382], [8.027775, -1.266689, 12.587075], [6.313105, 3.600466, 11.834278], [7.883761, 1.464706, 11.279542], [6.347326, -0.574, 10.618811], [7.91097, 4.276238, 9.805985], [6.304835, 2.193021, 9.156539], [7.869673, 0.080192, 8.50166], [6.331048, 4.992958, 7.974704], [7.890945, 2.868044, 6.896718], [6.267077, 0.891564, 6.490367], [9.39744, 5.192126, 5.174974]]}}, {"cell": "Σ5(210) tilt boundary with one La", "site": "in place of one Mo, 0.3 Å from site 2, 16 neighbours at 2.92–3.63 Å and the next at 4.60", "energy_from_the_grain_eV": -2.509, "k_mesh": [4, 5, 2], "energy_eV": -418555.69550467905, "stress_GPa": [[-0.1438, -0.0113, 0.418], [-0.0113, 0.6636, 0.5588], [0.418, 0.5588, -2.956]], "total_site_moment_bohr_magnetons": 0.0, "start_made_by": "relaxation in the learned potential PET-OMat", "start_angstrom": {"symbols": ["Mo", "Mo", "Mo", "Mo", "Mo", "Mo", "Mo", "Mo", "Mo", "Mo", "Mo", "Mo", "Mo", "Mo", "Mo", "Mo", "Mo", "Mo", "Mo", "Mo", "Mo", "Mo", "Mo", "Mo", "Mo", "Mo", "Mo", "Mo", "Mo", "Mo", "Mo", "Mo", "Mo", "Mo", "Mo", "Mo", "Mo", "Mo", "Mo", "Mo", "Mo", "Mo", "Mo", "Mo", "Mo", "Mo", "Mo", "Mo", "Mo", "Mo", "Mo", "Mo", "Mo", "La", "Mo", "Mo", "Mo", "Mo", "Mo", "Mo", "Mo", "Mo", "Mo", "Mo", "Mo", "Mo", "Mo", "Mo", "Mo", "Mo", "Mo", "Mo", "Mo", "Mo", "Mo", "Mo", "Mo", "Mo", "Mo", "Mo", "Mo", "Mo", "Mo", "Mo"], "cell": [[9.4533, 0.0, 0.0], [0.0, 7.046074, 0.0], [0.0, -3.053299, 20.233088]], "positions": [[2.97362, 3.621317, 15.804934], [1.416115, 1.466303, 16.314488], [2.95029, -0.56567, 17.066191], [1.394397, 4.344423, 17.806655], [2.980552, 2.215313, 18.474952], [1.407467, 0.122862, 19.167247], [2.977522, -1.978622, 19.888079], [1.40498, 6.004475, 0.327687], [2.990888, 3.895264, 1.03791], [1.41697, 1.809359, 1.757524], [2.979088, -0.347348, 2.420917], [1.379694, 4.600632, 3.106462], [2.966229, 2.529133, 3.851849], [1.397743, 0.416543, 4.43449], [1.296194, -1.216135, 15.020619], [1.484494, 3.234489, 13.806383], [9.371345, 0.997231, 13.65842], [1.62779, -1.151297, 12.595044], [9.439212, 3.729988, 11.809469], [1.554284, 1.60733, 11.252136], [9.452239, -0.463265, 10.575527], [1.565445, 4.39931, 9.772578], [9.42613, 2.330257, 9.076468], [1.558564, 0.197765, 8.522332], [0.038967, 5.07324, 7.678389], [1.419657, 2.91854, 6.806333], [9.36777, 0.633563, 6.487399], [2.595491, 5.249937, 5.258496], [6.124834, 3.621614, 15.804626], [4.567496, 1.464792, 16.31555], [6.101637, -0.56541, 17.064477], [4.546397, 4.339197, 17.811253], [6.131097, 2.215347, 18.474853], [4.55778, 0.12102, 19.17184], [6.12658, -1.978019, 19.88658], [4.553584, 5.991149, 0.346448], [6.127052, 3.895214, 1.03783], [4.559395, 1.791812, 1.759327], [6.128267, -0.345925, 2.417209], [4.537694, 4.587581, 3.197533], [6.190187, 2.525511, 3.848829], [4.559258, 0.317243, 4.432906], [4.437531, -1.212265, 15.02816], [4.636447, 3.242462, 13.813444], [3.068839, 1.001185, 13.626737], [4.78633, -1.150835, 12.603494], [3.137153, 3.744255, 11.823151], [4.700807, 1.606525, 11.276706], [3.149582, -0.453339, 10.6102], [4.722158, 4.41793, 9.78164], [3.094372, 2.323261, 9.117746], [4.709564, 0.225986, 8.54322], [3.097815, 5.173315, 7.806536], [4.643506, 3.120234, 6.455806], [3.066007, 0.639434, 6.480874], [6.344467, 5.257995, 5.238565], [9.275995, 3.624764, 15.801619], [7.718659, 1.466373, 16.314052], [9.252381, -0.562784, 17.054585], [7.698408, 4.344511, 17.805992], [9.282606, 2.215109, 18.472996], [7.708462, 0.122799, 19.166214], [9.278883, -1.974932, 19.877775], [7.702598, 6.004563, 0.326808], [9.286216, 3.893607, 1.045567], [7.702439, 1.808735, 1.755663], [9.280966, -0.315637, 2.416317], [7.700641, 4.599322, 3.102481], [9.305516, 2.5693, 3.950026], [7.722254, 0.418529, 4.43377], [7.582401, -1.215758, 15.018821], [7.790229, 3.233938, 13.806064], [6.220795, 1.001205, 13.629097], [7.944149, -1.151069, 12.59472], [6.287994, 3.744029, 11.822632], [7.847807, 1.607588, 11.252671], [6.302253, -0.453986, 10.609487], [7.877483, 4.399585, 9.771694], [6.304765, 2.323088, 9.117251], [7.860522, 0.197146, 8.523719], [6.4266, 5.171232, 7.797718], [7.870369, 2.920299, 6.811232], [6.216453, 0.636636, 6.483242], [9.194398, 5.154046, 5.241069]]}, "relaxed_by_dft_angstrom": {"symbols": ["Mo", "Mo", "Mo", "Mo", "Mo", "Mo", "Mo", "Mo", "Mo", "Mo", "Mo", "Mo", "Mo", "Mo", "Mo", "Mo", "Mo", "Mo", "Mo", "Mo", "Mo", "Mo", "Mo", "Mo", "Mo", "Mo", "Mo", "Mo", "Mo", "Mo", "Mo", "Mo", "Mo", "Mo", "Mo", "Mo", "Mo", "Mo", "Mo", "Mo", "Mo", "Mo", "Mo", "Mo", "Mo", "Mo", "Mo", "Mo", "Mo", "Mo", "Mo", "Mo", "Mo", "La", "Mo", "Mo", "Mo", "Mo", "Mo", "Mo", "Mo", "Mo", "Mo", "Mo", "Mo", "Mo", "Mo", "Mo", "Mo", "Mo", "Mo", "Mo", "Mo", "Mo", "Mo", "Mo", "Mo", "Mo", "Mo", "Mo", "Mo", "Mo", "Mo", "Mo"], "cell": [[9.4533, 0.0, 0.0], [0.0, 7.046074, 0.0], [0.0, -3.053299, 20.233088]], "positions": [[2.958292, 3.630945, 15.797625], [1.395842, 1.47799, 16.311197], [2.923436, -0.560578, 17.058706], [1.369932, 4.345877, 17.800042], [2.959751, 2.218831, 18.470567], [1.390431, 0.125252, 19.161006], [2.959808, -1.983331, 19.881839], [1.387108, 6.002708, 0.322788], [2.971753, 3.886746, 1.029783], [1.400169, 1.80471, 1.749177], [2.969907, -0.352403, 2.426501], [1.380149, 4.587223, 3.088279], [2.952137, 2.520313, 3.854752], [1.391014, 0.396165, 4.432799], [1.255525, -1.21385, 15.022417], [1.48774, 3.225529, 13.803774], [9.382407, 0.992153, 13.677976], [1.689952, -1.155737, 12.60731], [9.461244, 3.726948, 11.813283], [1.577006, 1.595514, 11.265229], [9.487694, -0.46749, 10.592059], [1.589545, 4.385482, 9.791362], [9.451072, 2.322377, 9.082754], [1.572463, 0.186882, 8.528376], [0.083441, 5.082791, 7.716019], [1.46045, 2.922015, 6.829834], [9.362901, 0.700226, 6.490138], [2.531788, 5.246797, 5.26684], [6.108237, 3.630951, 15.797366], [4.545725, 1.474453, 16.309571], [6.074525, -0.558871, 17.055131], [4.522164, 4.339576, 17.807395], [6.108081, 2.219133, 18.469644], [4.5365, 0.120254, 19.167459], [6.10872, -1.979026, 19.873088], [4.534122, 5.992217, 0.340204], [6.106397, 3.888513, 1.024779], [4.541365, 1.783565, 1.753312], [6.121019, -0.345472, 2.40297], [4.526388, 4.574001, 3.185228], [6.181812, 2.503371, 3.831047], [4.561319, 0.303983, 4.444408], [4.400951, -1.207322, 15.032535], [4.63636, 3.239854, 13.809828], [3.084276, 0.997631, 13.658031], [4.850088, -1.150546, 12.619311], [3.160881, 3.738081, 11.823112], [4.726108, 1.60096, 11.286086], [3.185973, -0.452988, 10.624911], [4.750265, 4.417766, 9.780956], [3.121161, 2.316514, 9.13285], [4.718643, 0.227049, 8.541759], [3.076239, 5.200845, 7.844111], [4.654243, 3.181341, 6.439756], [3.072279, 0.667899, 6.469179], [6.429616, 5.268744, 5.151597], [9.258759, 3.636747, 15.793937], [7.699122, 1.479334, 16.309229], [9.224675, -0.552374, 17.043686], [7.675441, 4.346222, 17.797782], [9.262031, 2.217912, 18.465034], [7.688274, 0.125636, 19.157678], [9.261932, -1.974618, 19.865812], [7.684568, 6.005825, 0.315866], [9.270338, 3.890556, 1.035702], [7.687484, 1.801097, 1.743811], [9.271945, -0.318691, 2.408312], [7.702604, 4.580148, 3.064073], [9.30144, 2.585548, 3.959684], [7.724974, 0.397117, 4.433037], [7.549556, -1.210726, 15.023726], [7.786916, 3.229772, 13.800952], [6.229864, 0.994815, 13.66088], [7.999453, -1.153824, 12.611136], [6.309156, 3.735968, 11.817495], [7.874413, 1.59009, 11.267535], [6.338661, -0.461766, 10.616757], [7.898532, 4.387293, 9.79078], [6.326726, 2.315761, 9.120351], [7.874959, 0.173321, 8.529963], [6.454605, 5.179704, 7.790982], [7.883137, 2.935037, 6.846827], [6.208742, 0.641182, 6.485844], [9.186491, 5.154801, 5.252873]]}}, {"cell": "Σ5(210) tilt boundary with one La", "site": "in place of one Mo, 0.3 Å from site 4, 12 neighbours at 2.52–3.48 Å and the next at 3.65", "energy_from_the_grain_eV": -2.302, "k_mesh": [4, 5, 2], "energy_eV": -418555.4099621557, "stress_GPa": [[0.3158, -0.0133, 0.3888], [-0.0133, 0.3354, -0.699], [0.3888, -0.699, -3.8306]], "total_site_moment_bohr_magnetons": 0.0, "start_made_by": "relaxation in the learned potential PET-OMat", "start_angstrom": {"symbols": ["Mo", "Mo", "Mo", "Mo", "Mo", "Mo", "Mo", "Mo", "Mo", "Mo", "Mo", "Mo", "Mo", "Mo", "Mo", "Mo", "Mo", "Mo", "Mo", "Mo", "Mo", "Mo", "Mo", "Mo", "La", "Mo", "Mo", "Mo", "Mo", "Mo", "Mo", "Mo", "Mo", "Mo", "Mo", "Mo", "Mo", "Mo", "Mo", "Mo", "Mo", "Mo", "Mo", "Mo", "Mo", "Mo", "Mo", "Mo", "Mo", "Mo", "Mo", "Mo", "Mo", "Mo", "Mo", "Mo", "Mo", "Mo", "Mo", "Mo", "Mo", "Mo", "Mo", "Mo", "Mo", "Mo", "Mo", "Mo", "Mo", "Mo", "Mo", "Mo", "Mo", "Mo", "Mo", "Mo", "Mo", "Mo", "Mo", "Mo", "Mo", "Mo", "Mo", "Mo"], "cell": [[9.4533, 0.0, 0.0], [0.0, 7.046074, 0.0], [0.0, -3.053299, 20.233088]], "positions": [[2.995175, 3.576031, 15.84108], [1.435144, 1.418534, 16.315802], [2.977289, -0.633272, 17.099348], [1.414981, 4.27494, 17.832992], [2.998153, 2.137394, 18.488785], [1.424893, 0.043919, 19.182266], [2.996235, -2.070136, 19.908374], [1.421312, 5.901557, 0.34685], [3.007646, 3.794377, 1.058863], [1.426205, 1.689192, 1.75196], [2.99474, -0.430834, 2.444725], [1.425409, 4.477877, 3.130544], [3.019738, 2.420985, 3.918515], [1.412286, 0.280233, 4.469194], [1.337357, -1.206877, 15.049884], [1.485543, 3.338494, 13.835636], [9.360388, 1.080776, 13.617973], [1.586997, -1.028034, 12.642455], [9.41408, 3.870125, 11.873904], [1.526724, 1.725054, 11.310065], [9.420613, -0.332659, 10.611433], [1.565158, 4.547097, 9.869483], [9.402856, 2.443114, 9.185593], [1.567011, 0.40809, 8.578756], [0.005616, 5.154882, 7.492261], [1.592995, 2.970022, 6.089322], [9.358092, 0.958338, 6.477755], [2.884041, 5.124236, 5.283889], [6.136418, 3.576031, 15.84108], [4.584472, 1.415075, 16.319029], [6.125542, -0.633272, 17.099348], [4.565923, 4.274431, 17.836991], [6.146798, 2.137394, 18.488785], [4.573266, 0.045768, 19.18898], [6.140597, -2.070136, 19.908374], [4.568416, 5.89671, 0.359981], [6.138886, 3.794377, 1.058863], [4.572475, 1.690799, 1.764193], [6.137106, -0.430834, 2.444725], [4.551415, 4.476796, 3.195902], [6.149206, 2.420985, 3.918515], [4.565796, 0.267431, 4.486588], [4.490072, -1.203688, 15.039903], [4.631442, 3.326916, 13.838872], [3.059581, 1.085248, 13.621377], [4.732266, -1.036529, 12.624095], [3.11003, 3.847474, 11.816431], [4.676206, 1.728396, 11.271366], [3.125344, -0.324709, 10.604166], [4.693963, 4.530675, 9.812158], [3.07726, 2.469306, 9.040331], [4.68743, 0.372281, 8.551052], [3.288881, 5.200081, 7.782726], [4.633738, 3.021867, 6.797588], [3.042445, 0.682401, 6.492368], [6.096104, 5.124236, 5.283889], [9.292446, 3.575917, 15.844852], [7.733801, 1.418534, 16.315802], [9.278065, -0.628306, 17.097971], [7.716866, 4.27494, 17.832992], [9.299125, 2.138056, 18.486926], [7.72164, 0.043919, 19.182266], [9.295066, -2.067407, 19.889387], [7.71552, 5.901557, 0.34685], [9.299916, 3.796362, 1.040844], [7.718746, 1.689192, 1.75196], [9.292573, -0.42031, 2.401956], [7.677422, 4.477877, 3.130544], [9.311122, 2.410853, 3.83972], [7.719307, 0.280233, 4.469194], [7.642787, -1.206877, 15.049884], [7.777342, 3.338494, 13.835636], [6.207896, 1.085248, 13.621377], [7.877536, -1.028034, 12.642455], [6.264831, 3.847474, 11.816431], [7.825689, 1.725054, 11.310065], [6.262583, -0.324709, 10.604166], [7.822769, 4.547097, 9.869483], [6.275153, 2.469306, 9.040331], [7.80785, 0.40809, 8.578756], [6.175652, 5.200081, 7.782726], [7.674482, 2.970022, 6.089322], [6.22044, 0.682401, 6.492368], [9.216722, 5.15061, 4.998261]]}, "relaxed_by_dft_angstrom": {"symbols": ["Mo", "Mo", "Mo", "Mo", "Mo", "Mo", "Mo", "Mo", "Mo", "Mo", "Mo", "Mo", "Mo", "Mo", "Mo", "Mo", "Mo", "Mo", "Mo", "Mo", "Mo", "Mo", "Mo", "Mo", "La", "Mo", "Mo", "Mo", "Mo", "Mo", "Mo", "Mo", "Mo", "Mo", "Mo", "Mo", "Mo", "Mo", "Mo", "Mo", "Mo", "Mo", "Mo", "Mo", "Mo", "Mo", "Mo", "Mo", "Mo", "Mo", "Mo", "Mo", "Mo", "Mo", "Mo", "Mo", "Mo", "Mo", "Mo", "Mo", "Mo", "Mo", "Mo", "Mo", "Mo", "Mo", "Mo", "Mo", "Mo", "Mo", "Mo", "Mo", "Mo", "Mo", "Mo", "Mo", "Mo", "Mo", "Mo", "Mo", "Mo", "Mo", "Mo", "Mo"], "cell": [[9.4533, 0.0, 0.0], [0.0, 7.046074, 0.0], [0.0, -3.053299, 20.233088]], "positions": [[2.974068, 3.532989, 15.850152], [1.418447, 1.378402, 16.305801], [2.922062, -0.681977, 17.109719], [1.383023, 4.236725, 17.839818], [2.970641, 2.091001, 18.484659], [1.399395, -0.001859, 19.180321], [2.968005, -2.120885, 19.904091], [1.396102, 5.853653, 0.349261], [2.977239, 3.738956, 1.058222], [1.401078, 1.62633, 1.755562], [2.975362, -0.481314, 2.444418], [1.411846, 4.41376, 3.122704], [2.991306, 2.335577, 3.910837], [1.403576, 0.203604, 4.500323], [1.235984, -1.220702, 15.027096], [1.506647, 3.372839, 13.848137], [9.377328, 1.128437, 13.609899], [1.664163, -0.960949, 12.630418], [9.450614, 3.945684, 11.879387], [1.567958, 1.805656, 11.317826], [9.467853, -0.266066, 10.614552], [1.623826, 4.625034, 9.867215], [9.436517, 2.532279, 9.178421], [1.58313, 0.507311, 8.595166], [0.102882, 5.254088, 7.486876], [1.591476, 2.973672, 6.050238], [9.327781, 1.05453, 6.498077], [2.941106, 5.078694, 5.202048], [6.11829, 3.541262, 15.847014], [4.568398, 1.375288, 16.304151], [6.072676, -0.679577, 17.110746], [4.532367, 4.235557, 17.84443], [6.119154, 2.093028, 18.484781], [4.546234, 0.001977, 19.180321], [6.10997, -2.121362, 19.907791], [4.545949, 5.847617, 0.359948], [6.113741, 3.740151, 1.059731], [4.553039, 1.626649, 1.760451], [6.123778, -0.481817, 2.454379], [4.552341, 4.406863, 3.183253], [6.137265, 2.343743, 3.919817], [4.561273, 0.198156, 4.507475], [4.37608, -1.203641, 15.027433], [4.648666, 3.379084, 13.852322], [3.07515, 1.125567, 13.59631], [4.813782, -0.963388, 12.632822], [3.148571, 3.919827, 11.816332], [4.715963, 1.793713, 11.281709], [3.181365, -0.265771, 10.605277], [4.735473, 4.595422, 9.822353], [3.102429, 2.545062, 9.036952], [4.709934, 0.43245, 8.574237], [3.391319, 5.269125, 7.706283], [4.659934, 3.082806, 6.803669], [3.026817, 0.719887, 6.516137], [6.081497, 5.099101, 5.28792], [9.272041, 3.5378, 15.856748], [7.716922, 1.385149, 16.303139], [9.226237, -0.671871, 17.099617], [7.684877, 4.239433, 17.840673], [9.270661, 2.092754, 18.485721], [7.694148, 0.000693, 19.183621], [9.264854, -2.117793, 19.885468], [7.691691, 5.854461, 0.351476], [9.270267, 3.745934, 1.037116], [7.696333, 1.629427, 1.759378], [9.274354, -0.474197, 2.407774], [7.681854, 4.419162, 3.130952], [9.285488, 2.332846, 3.826696], [7.716425, 0.200003, 4.509455], [7.531503, -1.201858, 15.040861], [7.799401, 3.384139, 13.847263], [6.228889, 1.139422, 13.610647], [7.958626, -0.959198, 12.643965], [6.306234, 3.918128, 11.81624], [7.873087, 1.801897, 11.316121], [6.315733, -0.256134, 10.619821], [7.8675, 4.621077, 9.867616], [6.298357, 2.526148, 9.051494], [7.826598, 0.491831, 8.582375], [6.228714, 5.275401, 7.834888], [7.650628, 3.015216, 6.043432], [6.201536, 0.730152, 6.51442], [9.257274, 5.102366, 4.985644]]}}], "run_times": ["r²SCAN equation of state in the DFT code (1 atoms): 13 s on 16 vCPUs (Intel Xeon).", "vibrations with the learned potential PET-OMat (128 atoms): 84 s on 16 vCPUs (AMD EPYC).", "search for sites, and vibrations, with the learned potential PET-OMat, 4 runs (84 to 128 atoms): 119 to 214 s each on 16 vCPUs (AMD EPYC).", "r²SCAN relaxation, 9 runs (84 to 128 atoms): 46 to 1,095 s each on 16 vCPUs (AMD EPYC, Intel Xeon).", "search for the boundary's structure with the learned potential PET-OMat, 3 runs (84 to 108 atoms): 34 to 50 s each on 16 vCPUs (AMD EPYC).", "r²SCAN relaxation, 3 runs (96 atoms): 144 to 423 s each on 60 vCPUs (AMD EPYC)."]}